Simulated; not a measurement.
{"material": "La in Ni at 900 K", "family": "solutes at the grain boundaries of a chip's metals", "design": {"metal": "Ni", "solute": "La", "kelvin": 900}, "subject": "A solute's segregation to high-angle grain boundaries of a metal", "method": "The DFT code: r²SCAN with PAW at 420 eV and Gaussian smearing of 0.2 eV, extrapolated to none, with spin where the host is Ni, and a starting spin on solutes that may keep one. One solute lies in a cube of 108 atoms, or at one of three high-angle boundaries in a periodic bicrystal of 88 to 100. The learned potential PET-OMat (or PET-MAD, for O and F in Ni) picks up to four sites at each, and DFT relaxes them. The boundaries' widths, the harmonic vibrations and the thermal expansion come from such a potential. White and Coghlan's isotherm combines the sites. Each energy is corrected, from DFT's stress, for the strain that the cell would release if the grain could swell or the boundary widen. The boundary's stiffness is the potential's.", "check_against_measurements": {"summary": "Fourteen pairs, eleven in Cu or Ni and one each in Al, Pt and Nb, were compared with tracer diffusion, Auger spectra, microanalysis and boundary energies (among them Divinski and co-workers' on Ag, Bi, Ge and Ni in Cu), whose methods can differ by 0.3 eV, and by 0.9 for Fe in Cu. The change between two solutes, which was tested only in Cu and Ni, was 0.28 eV off, against 0.46 for predicting no change (in Cu alone, 0.27 against 0.34), with 17 of 18 large changes in the right direction, and our values were on average 0.2 eV too strong, and up to 0.5, or 0.7 for Co in Nb, a metal that isn't offered because one of our boundaries in it is unsound. The measured values were about 0.6 of ours, so the error grows with the strength, and none stronger than −1.1 eV was checked outside Fe. In Fe, which isn't offered, ten pairs did worse than predicting no change (0.55 against 0.35). Six more pairs, whose measurements are probably only bounds, came out 0.2 to 0.7 eV stronger than those, and nothing checks a solute in Ag, the deepest site or the added volume. The clean boundaries' energies, which the reports print, failed a check against hot metals (0.92 J/m² in Cu, against 0.63).", "properties": {"free energy of segregation to the boundaries": {"bar": "missed, with an error in a change of 0.28 eV on the fourteen pairs that we picked after seeing the measurements and before calculating, which is just at the bar and beats the 0.46 of predicting no change, and of 0.47 eV, with 12 of 18 large changes in the right direction, under the rules as first written, where predicting no change gives 0.39", "least_change_taken_as_resolved": "0.55 eV"}}, "failed": {"a clean boundary's energy": "an error in a change of 0.60 in the logarithm, against a bar of 0.30 and 0.50 for predicting no change"}}, "limits": "Three ordered boundaries stand for a polycrystal's. The sites fill independently, so solutes neither attract nor repel one another, beyond their own images 7 to 10 Å away. Whether the solute would dissolve or precipitate isn't tested. A site is set aside if the boundary rebuilds around it and stays so without the solute. In the small cell one grain can slide about 1 Å towards a solute. Such sites are kept, and their number is rough. A solute with no preference comes out near −0.05 eV, since the sites that are counted can make several monolayers. A solute with spin starts from one state in each cell, and no lower one is sought. In test cells of non-magnetic metals, of which only Cu's had a grain boundary, other starts lowered none by more than 0.13 eV, except Co in Au (0.7 eV).", "values": [{"property": "volume that one dissolved atom adds", "value": 16.344, "unit": "Å³"}, {"property": "free energy of segregation to the boundaries", "value": -2.225, "unit": "eV"}, {"property": "segregation energy at the deepest site that was calculated", "value": -2.538, "unit": "eV"}], "free_energy_of_segregation_eV_by_kelvin": {"400": -2.359, "500": -2.323, "600": -2.29, "700": -2.263, "800": -2.242, "900": -2.225}, "report": "Ni is fcc here, with a = 3.478 Å and a bulk modulus of 220 GPa, and is ferromagnetic, with 0.80 µB an atom.\nIn the grain, La (in place of one Ni, 12 neighbours at 2.60 Å and the next at 3.48) changes the volume by +16.34 Å³, or +155% of one Ni atom's. The learned potential PET-OMat relaxed that cell, and r²SCAN relaxed it further.\nThe energy to move one La from the grain to each site, without vibrations, so that a negative one attracts it. The learned potential PET-OMat picked and first relaxed these sites, and r²SCAN in the DFT code relaxed them further wherever its forces asked for that. A site's number names a place in that clean boundary, and is the same for every solute in this metal. Its count can take in other sites that are nearly alike.\n  Σ5(210) tilt, clean 1.42 J/m² at 0 K:\n    -2.54 eV, counted as 7.4 sites/nm² (in place of one Ni, 1.2 Å from site 3, 3 neighbours at 2.34–2.57 Å and the next at 2.84)\n    -2.50 eV, counted as 7.4 sites/nm² (in place of one Ni, 1.2 Å from site 3, 3 neighbours at 2.32–2.57 Å and the next at 2.86)\n    -2.28 eV, counted as 7.4 sites/nm² (in place of one Ni, 0.1 Å from site 3, 12 neighbours at 2.70–2.76 Å and the next at 3.46)\n    Sites set aside, since the metal stayed rebuilt in the potential once the solute was gone: 2.\n  Σ9(221) tilt, clean 1.30 J/m² at 0 K:\n    -2.03 eV, counted as 11.0 sites/nm² (in place of one Ni, 0.5 Å from site 2, with like sites only 2.46 Å apart, 6 neighbours at 2.40–2.68 Å and the next at 2.86)\n    Sites set aside, since the metal stayed rebuilt in the potential once the solute was gone: 1.\n  Σ5(100) twist, clean 1.24 J/m² at 0 K:\n    -2.00 eV, counted as 26.4 sites/nm² (in place of one Ni, 0.3 Å from site 1, with like sites only 2.27 Å apart, 11 neighbours at 2.33–2.95 Å and the next at 3.20)\n    -1.83 eV, counted as 6.6 sites/nm² (in place of one Ni, 0.1 Å from site 2, 12 neighbours at 2.64–2.75 Å and the next at 3.37)\n    -1.72 eV, counted as 6.6 sites/nm² (in place of one Ni, 0.3 Å from site 4, 12 neighbours at 2.66–2.74 Å and the next at 3.39)\nTo the three boundaries together, at 900 K and a quarter of a monolayer, the free energy of segregation is -2.23 eV. It would be -2.30 without the vibrations and thermal expansion, which are the learned potential's, on the structures that it relaxed.", "cells": [{"cell": "clean grain", "dft_version": "0.2.0", "k_mesh": [6, 6, 6], "energy_eV": -631290.782181443, "stress_GPa": [[-0.0694, 0.0, 0.0], [0.0, -0.0694, -0.0], [0.0, -0.0, -0.0694]], "total_site_moment_bohr_magnetons": 86.29, "start_made_by": "the ideal lattice", "start_angstrom": {"symbols": ["Ni", "Ni", "Ni", "Ni", "Ni", "Ni", "Ni", "Ni", "Ni", "Ni", "Ni", "Ni", "Ni", "Ni", "Ni", "Ni", "Ni", "Ni", "Ni", "Ni", "Ni", "Ni", "Ni", "Ni", "Ni", "Ni", "Ni", "Ni", "Ni", "Ni", "Ni", "Ni", "Ni", "Ni", "Ni", "Ni", "Ni", "Ni", "Ni", "Ni", "Ni", "Ni", "Ni", "Ni", "Ni", "Ni", "Ni", "Ni", "Ni", "Ni", "Ni", "Ni", "Ni", "Ni", "Ni", "Ni", "Ni", "Ni", "Ni", "Ni", "Ni", "Ni", "Ni", "Ni", "Ni", "Ni", "Ni", "Ni", "Ni", "Ni", "Ni", "Ni", "Ni", "Ni", "Ni", "Ni", "Ni", "Ni", "Ni", "Ni", "Ni", "Ni", "Ni", "Ni", "Ni", "Ni", "Ni", "Ni", "Ni", "Ni", "Ni", "Ni", "Ni", "Ni", "Ni", "Ni", "Ni", "Ni", "Ni", "Ni", "Ni", "Ni", "Ni", "Ni", "Ni", "Ni", "Ni", "Ni"], "cell": [[10.4352, 0.0, 0.0], [0.0, 10.4352, 0.0], [0.0, 0.0, 10.4352]], "positions": [[0.0, 0.0, 0.0], [0.0, 1.7392, 1.7392], [1.7392, 0.0, 1.7392], [1.7392, 1.7392, 0.0], [0.0, 0.0, 3.4784], [0.0, 1.7392, 5.2176], [1.7392, 0.0, 5.2176], [1.7392, 1.7392, 3.4784], [0.0, 0.0, 6.9568], [0.0, 1.7392, 8.696], [1.7392, 0.0, 8.696], [1.7392, 1.7392, 6.9568], [0.0, 3.4784, 0.0], [0.0, 5.2176, 1.7392], [1.7392, 3.4784, 1.7392], [1.7392, 5.2176, 0.0], [0.0, 3.4784, 3.4784], [0.0, 5.2176, 5.2176], [1.7392, 3.4784, 5.2176], [1.7392, 5.2176, 3.4784], [0.0, 3.4784, 6.9568], [0.0, 5.2176, 8.696], [1.7392, 3.4784, 8.696], [1.7392, 5.2176, 6.9568], [0.0, 6.9568, 0.0], [0.0, 8.696, 1.7392], [1.7392, 6.9568, 1.7392], [1.7392, 8.696, 0.0], [0.0, 6.9568, 3.4784], [0.0, 8.696, 5.2176], [1.7392, 6.9568, 5.2176], [1.7392, 8.696, 3.4784], [0.0, 6.9568, 6.9568], [0.0, 8.696, 8.696], [1.7392, 6.9568, 8.696], [1.7392, 8.696, 6.9568], [3.4784, 0.0, 0.0], [3.4784, 1.7392, 1.7392], [5.2176, 0.0, 1.7392], [5.2176, 1.7392, 0.0], [3.4784, 0.0, 3.4784], [3.4784, 1.7392, 5.2176], [5.2176, 0.0, 5.2176], [5.2176, 1.7392, 3.4784], [3.4784, 0.0, 6.9568], [3.4784, 1.7392, 8.696], [5.2176, 0.0, 8.696], [5.2176, 1.7392, 6.9568], [3.4784, 3.4784, 0.0], [3.4784, 5.2176, 1.7392], [5.2176, 3.4784, 1.7392], [5.2176, 5.2176, 0.0], [3.4784, 3.4784, 3.4784], [3.4784, 5.2176, 5.2176], [5.2176, 3.4784, 5.2176], [5.2176, 5.2176, 3.4784], [3.4784, 3.4784, 6.9568], [3.4784, 5.2176, 8.696], [5.2176, 3.4784, 8.696], [5.2176, 5.2176, 6.9568], [3.4784, 6.9568, 0.0], [3.4784, 8.696, 1.7392], [5.2176, 6.9568, 1.7392], [5.2176, 8.696, 0.0], [3.4784, 6.9568, 3.4784], [3.4784, 8.696, 5.2176], [5.2176, 6.9568, 5.2176], [5.2176, 8.696, 3.4784], [3.4784, 6.9568, 6.9568], [3.4784, 8.696, 8.696], [5.2176, 6.9568, 8.696], [5.2176, 8.696, 6.9568], [6.9568, 0.0, 0.0], [6.9568, 1.7392, 1.7392], [8.696, 0.0, 1.7392], [8.696, 1.7392, 0.0], [6.9568, 0.0, 3.4784], [6.9568, 1.7392, 5.2176], [8.696, 0.0, 5.2176], [8.696, 1.7392, 3.4784], [6.9568, 0.0, 6.9568], [6.9568, 1.7392, 8.696], [8.696, 0.0, 8.696], [8.696, 1.7392, 6.9568], [6.9568, 3.4784, 0.0], [6.9568, 5.2176, 1.7392], [8.696, 3.4784, 1.7392], [8.696, 5.2176, 0.0], [6.9568, 3.4784, 3.4784], [6.9568, 5.2176, 5.2176], [8.696, 3.4784, 5.2176], [8.696, 5.2176, 3.4784], [6.9568, 3.4784, 6.9568], [6.9568, 5.2176, 8.696], [8.696, 3.4784, 8.696], [8.696, 5.2176, 6.9568], [6.9568, 6.9568, 0.0], [6.9568, 8.696, 1.7392], [8.696, 6.9568, 1.7392], [8.696, 8.696, 0.0], [6.9568, 6.9568, 3.4784], [6.9568, 8.696, 5.2176], [8.696, 6.9568, 5.2176], [8.696, 8.696, 3.4784], [6.9568, 6.9568, 6.9568], [6.9568, 8.696, 8.696], [8.696, 6.9568, 8.696], [8.696, 8.696, 6.9568]]}, "relaxed_by_dft_angstrom": {"symbols": ["Ni", "Ni", "Ni", "Ni", "Ni", "Ni", "Ni", "Ni", "Ni", "Ni", "Ni", "Ni", "Ni", "Ni", "Ni", "Ni", "Ni", "Ni", "Ni", "Ni", "Ni", "Ni", "Ni", "Ni", "Ni", "Ni", "Ni", "Ni", "Ni", "Ni", "Ni", "Ni", "Ni", "Ni", "Ni", "Ni", "Ni", "Ni", "Ni", "Ni", "Ni", "Ni", "Ni", "Ni", "Ni", "Ni", "Ni", "Ni", "Ni", "Ni", "Ni", "Ni", "Ni", "Ni", "Ni", "Ni", "Ni", "Ni", "Ni", "Ni", "Ni", "Ni", "Ni", "Ni", "Ni", "Ni", "Ni", "Ni", "Ni", "Ni", "Ni", "Ni", "Ni", "Ni", "Ni", "Ni", "Ni", "Ni", "Ni", "Ni", "Ni", "Ni", "Ni", "Ni", "Ni", "Ni", "Ni", "Ni", "Ni", "Ni", "Ni", "Ni", "Ni", "Ni", "Ni", "Ni", "Ni", "Ni", "Ni", "Ni", "Ni", "Ni", "Ni", "Ni", "Ni", "Ni", "Ni", "Ni"], "cell": [[10.4352, 0.0, 0.0], [0.0, 10.4352, 0.0], [0.0, 0.0, 10.4352]], "positions": [[-0.0, -0.0, -0.0], [-0.0, 1.7392, 1.7392], [1.7392, -0.0, 1.7392], [1.7392, 1.7392, -0.0], [-0.0, -0.0, 3.4784], [-0.0, 1.7392, 5.2176], [1.7392, -0.0, 5.2176], [1.7392, 1.7392, 3.4784], [-0.0, -0.0, 6.9568], [-0.0, 1.7392, 8.696], [1.7392, -0.0, 8.696], [1.7392, 1.7392, 6.9568], [-0.0, 3.4784, -0.0], [-0.0, 5.2176, 1.7392], [1.7392, 3.4784, 1.7392], [1.7392, 5.2176, -0.0], [-0.0, 3.4784, 3.4784], [-0.0, 5.2176, 5.2176], [1.7392, 3.4784, 5.2176], [1.7392, 5.2176, 3.4784], [-0.0, 3.4784, 6.9568], [-0.0, 5.2176, 8.696], [1.7392, 3.4784, 8.696], [1.7392, 5.2176, 6.9568], [-0.0, 6.9568, -0.0], [-0.0, 8.696, 1.7392], [1.7392, 6.9568, 1.7392], [1.7392, 8.696, -0.0], [-0.0, 6.9568, 3.4784], [-0.0, 8.696, 5.2176], [1.7392, 6.9568, 5.2176], [1.7392, 8.696, 3.4784], [-0.0, 6.9568, 6.9568], [-0.0, 8.696, 8.696], [1.7392, 6.9568, 8.696], [1.7392, 8.696, 6.9568], [3.4784, -0.0, -0.0], [3.4784, 1.7392, 1.7392], [5.2176, -0.0, 1.7392], [5.2176, 1.7392, -0.0], [3.4784, -0.0, 3.4784], [3.4784, 1.7392, 5.2176], [5.2176, -0.0, 5.2176], [5.2176, 1.7392, 3.4784], [3.4784, -0.0, 6.9568], [3.4784, 1.7392, 8.696], [5.2176, -0.0, 8.696], [5.2176, 1.7392, 6.9568], [3.4784, 3.4784, -0.0], [3.4784, 5.2176, 1.7392], [5.2176, 3.4784, 1.7392], [5.2176, 5.2176, -0.0], [3.4784, 3.4784, 3.4784], [3.4784, 5.2176, 5.2176], [5.2176, 3.4784, 5.2176], [5.2176, 5.2176, 3.4784], [3.4784, 3.4784, 6.9568], [3.4784, 5.2176, 8.696], [5.2176, 3.4784, 8.696], [5.2176, 5.2176, 6.9568], [3.4784, 6.9568, -0.0], [3.4784, 8.696, 1.7392], [5.2176, 6.9568, 1.7392], [5.2176, 8.696, -0.0], [3.4784, 6.9568, 3.4784], [3.4784, 8.696, 5.2176], [5.2176, 6.9568, 5.2176], [5.2176, 8.696, 3.4784], [3.4784, 6.9568, 6.9568], [3.4784, 8.696, 8.696], [5.2176, 6.9568, 8.696], [5.2176, 8.696, 6.9568], [6.9568, -0.0, -0.0], [6.9568, 1.7392, 1.7392], [8.696, -0.0, 1.7392], [8.696, 1.7392, -0.0], [6.9568, -0.0, 3.4784], [6.9568, 1.7392, 5.2176], [8.696, -0.0, 5.2176], [8.696, 1.7392, 3.4784], [6.9568, -0.0, 6.9568], [6.9568, 1.7392, 8.696], [8.696, -0.0, 8.696], [8.696, 1.7392, 6.9568], [6.9568, 3.4784, -0.0], [6.9568, 5.2176, 1.7392], [8.696, 3.4784, 1.7392], [8.696, 5.2176, -0.0], [6.9568, 3.4784, 3.4784], [6.9568, 5.2176, 5.2176], [8.696, 3.4784, 5.2176], [8.696, 5.2176, 3.4784], [6.9568, 3.4784, 6.9568], [6.9568, 5.2176, 8.696], [8.696, 3.4784, 8.696], [8.696, 5.2176, 6.9568], [6.9568, 6.9568, -0.0], [6.9568, 8.696, 1.7392], [8.696, 6.9568, 1.7392], [8.696, 8.696, -0.0], [6.9568, 6.9568, 3.4784], [6.9568, 8.696, 5.2176], [8.696, 6.9568, 5.2176], [8.696, 8.696, 3.4784], [6.9568, 6.9568, 6.9568], [6.9568, 8.696, 8.696], [8.696, 6.9568, 8.696], [8.696, 8.696, 6.9568]]}}, {"cell": "grain with one La", "site": "in place of one Ni, 12 neighbours at 2.60 Å and the next at 3.48", "energy_from_the_grain_eV": 0.0, "dft_version": "0.2.0", "k_mesh": [6, 6, 6], "energy_eV": -631707.8772749814, "stress_GPa": [[-3.2365, -0.0, -0.0], [-0.0, -3.2365, -0.0], [-0.0, -0.0, -3.2365]], "total_site_moment_bohr_magnetons": 82.41, "start_made_by": "relaxation in the learned potential PET-OMat", "start_angstrom": {"symbols": ["La", "Ni", "Ni", "Ni", "Ni", "Ni", "Ni", "Ni", "Ni", "Ni", "Ni", "Ni", "Ni", "Ni", "Ni", "Ni", "Ni", "Ni", "Ni", "Ni", "Ni", "Ni", "Ni", "Ni", "Ni", "Ni", "Ni", "Ni", "Ni", "Ni", "Ni", "Ni", "Ni", "Ni", "Ni", "Ni", "Ni", "Ni", "Ni", "Ni", "Ni", "Ni", "Ni", "Ni", "Ni", "Ni", "Ni", "Ni", "Ni", "Ni", "Ni", "Ni", "Ni", "Ni", "Ni", "Ni", "Ni", "Ni", "Ni", "Ni", "Ni", "Ni", "Ni", "Ni", "Ni", "Ni", "Ni", "Ni", "Ni", "Ni", "Ni", "Ni", "Ni", "Ni", "Ni", "Ni", "Ni", "Ni", "Ni", "Ni", "Ni", "Ni", "Ni", "Ni", "Ni", "Ni", "Ni", "Ni", "Ni", "Ni", "Ni", "Ni", "Ni", "Ni", "Ni", "Ni", "Ni", "Ni", "Ni", "Ni", "Ni", "Ni", "Ni", "Ni", "Ni", "Ni", "Ni", "Ni"], "cell": [[10.4352, 0.0, 0.0], [0.0, 10.4352, 0.0], [0.0, 0.0, 10.4352]], "positions": [[0.001142, 0.002503, 0.005775], [0.001142, 1.842037, 1.845309], [1.840675, 0.002503, 1.845309], [1.840675, 1.842037, 0.005775], [0.001142, 0.002503, 3.48019], [0.001142, 1.744889, 5.223375], [1.743528, 0.002503, 5.223375], [1.756522, 1.757884, 3.508341], [0.001142, 0.002503, 6.96656], [0.001142, 1.842037, 8.601442], [1.840675, 0.002503, 8.601442], [1.756522, 1.757884, 6.938409], [0.001142, 3.476918, 0.005775], [0.001142, 5.220103, 1.748161], [1.756522, 3.505069, 1.761156], [1.743528, 5.220103, 0.005775], [0.001142, 3.520986, 3.524258], [0.001142, 5.220103, 5.223375], [1.75251, 3.488483, 5.223375], [1.75251, 5.220103, 3.491755], [0.001142, 3.520986, 6.922492], [0.001142, 5.220103, 8.698589], [1.756522, 3.505069, 8.685595], [1.75251, 5.220103, 6.954996], [0.001142, 6.963288, 0.005775], [0.001142, 8.59817, 1.845309], [1.756522, 6.935137, 1.761156], [1.840675, 8.59817, 0.005775], [0.001142, 6.91922, 3.524258], [0.001142, 8.695317, 5.223375], [1.75251, 6.951724, 5.223375], [1.756522, 8.682323, 3.508341], [0.001142, 6.91922, 6.922492], [0.001142, 8.59817, 8.601442], [1.756522, 6.935137, 8.685595], [1.756522, 8.682323, 6.938409], [3.475557, 0.002503, 0.005775], [3.503708, 1.757884, 1.761156], [5.218742, 0.002503, 1.748161], [5.218742, 1.744889, 0.005775], [3.519624, 0.002503, 3.524258], [3.487121, 1.753872, 5.223375], [5.218742, 0.002503, 5.223375], [5.218742, 1.753872, 3.491755], [3.519624, 0.002503, 6.922492], [3.503708, 1.757884, 8.685595], [5.218742, 0.002503, 8.698589], [5.218742, 1.753872, 6.954996], [3.519624, 3.520986, 0.005775], [3.487121, 5.220103, 1.757144], [5.218742, 3.488483, 1.757144], [5.218742, 5.220103, 0.005775], [3.486476, 3.487838, 3.49111], [3.486139, 5.220103, 5.223375], [5.218742, 3.487501, 5.223375], [5.218742, 5.220103, 3.490773], [3.486476, 3.487838, 6.95564], [3.487121, 5.220103, 8.689607], [5.218742, 3.488483, 8.689607], [5.218742, 5.220103, 6.955978], [3.519624, 6.91922, 0.005775], [3.503708, 8.682323, 1.761156], [5.218742, 6.951724, 1.757144], [5.218742, 8.695317, 0.005775], [3.486476, 6.952368, 3.49111], [3.487121, 8.686335, 5.223375], [5.218742, 6.952705, 5.223375], [5.218742, 8.686335, 3.491755], [3.486476, 6.952368, 6.95564], [3.503708, 8.682323, 8.685595], [5.218742, 6.951724, 8.689607], [5.218742, 8.686335, 6.954996], [6.961927, 0.002503, 0.005775], [6.933776, 1.757884, 1.761156], [8.596808, 0.002503, 1.845309], [8.596808, 1.842037, 0.005775], [6.917859, 0.002503, 3.524258], [6.950362, 1.753872, 5.223375], [8.693955, 0.002503, 5.223375], [8.680961, 1.757884, 3.508341], [6.917859, 0.002503, 6.922492], [6.933776, 1.757884, 8.685595], [8.596808, 0.002503, 8.601442], [8.680961, 1.757884, 6.938409], [6.917859, 3.520986, 0.005775], [6.950362, 5.220103, 1.757144], [8.680961, 3.505069, 1.761156], [8.693955, 5.220103, 0.005775], [6.951007, 3.487838, 3.49111], [6.951344, 5.220103, 5.223375], [8.684973, 3.488483, 5.223375], [8.684973, 5.220103, 3.491755], [6.951007, 3.487838, 6.95564], [6.950362, 5.220103, 8.689607], [8.680961, 3.505069, 8.685595], [8.684973, 5.220103, 6.954996], [6.917859, 6.91922, 0.005775], [6.933776, 8.682323, 1.761156], [8.680961, 6.935137, 1.761156], [8.596808, 8.59817, 0.005775], [6.951007, 6.952368, 3.49111], [6.950362, 8.686335, 5.223375], [8.684973, 6.951724, 5.223375], [8.680961, 8.682323, 3.508341], [6.951007, 6.952368, 6.95564], [6.933776, 8.682323, 8.685595], [8.680961, 6.935137, 8.685595], [8.680961, 8.682323, 6.938409]]}, "relaxed_by_dft_angstrom": {"symbols": ["La", "Ni", "Ni", "Ni", "Ni", "Ni", "Ni", "Ni", "Ni", "Ni", "Ni", "Ni", "Ni", "Ni", "Ni", "Ni", "Ni", "Ni", "Ni", "Ni", "Ni", "Ni", "Ni", "Ni", "Ni", "Ni", "Ni", "Ni", "Ni", "Ni", "Ni", "Ni", "Ni", "Ni", "Ni", "Ni", "Ni", "Ni", "Ni", "Ni", "Ni", "Ni", "Ni", "Ni", "Ni", "Ni", "Ni", "Ni", "Ni", "Ni", "Ni", "Ni", "Ni", "Ni", "Ni", "Ni", "Ni", "Ni", "Ni", "Ni", "Ni", "Ni", "Ni", "Ni", "Ni", "Ni", "Ni", "Ni", "Ni", "Ni", "Ni", "Ni", "Ni", "Ni", "Ni", "Ni", "Ni", "Ni", "Ni", "Ni", "Ni", "Ni", "Ni", "Ni", "Ni", "Ni", "Ni", "Ni", "Ni", "Ni", "Ni", "Ni", "Ni", "Ni", "Ni", "Ni", "Ni", "Ni", "Ni", "Ni", "Ni", "Ni", "Ni", "Ni", "Ni", "Ni", "Ni", "Ni"], "cell": [[10.4352, 0.0, 0.0], [0.0, 10.4352, 0.0], [0.0, 0.0, 10.4352]], "positions": [[0.001142, 0.002503, 0.005775], [0.001142, 1.842262, 1.845534], [1.840901, 0.002503, 1.845534], [1.840901, 1.842262, 0.005775], [0.001142, 0.002503, 3.488347], [0.001142, 1.745835, 5.223375], [1.744474, 0.002503, 5.223375], [1.754598, 1.75596, 3.506249], [0.001142, 0.002503, 6.958403], [0.001142, 1.842262, 8.601216], [1.840901, 0.002503, 8.601216], [1.754598, 1.75596, 6.940501], [0.001142, 3.485075, 0.005775], [0.001142, 5.220103, 1.749107], [1.754598, 3.502977, 1.759232], [1.744474, 5.220103, 0.005775], [0.001142, 3.522238, 3.52551], [0.001142, 5.220103, 5.223375], [1.75194, 3.487208, 5.223375], [1.75194, 5.220103, 3.49048], [0.001142, 3.522238, 6.92124], [0.001142, 5.220103, 8.697643], [1.754598, 3.502977, 8.687519], [1.75194, 5.220103, 6.956271], [0.001142, 6.955131, 0.005775], [0.001142, 8.597944, 1.845534], [1.754598, 6.937229, 1.759232], [1.840901, 8.597944, 0.005775], [0.001142, 6.917968, 3.52551], [0.001142, 8.694371, 5.223375], [1.75194, 6.952999, 5.223375], [1.754598, 8.684247, 3.506249], [0.001142, 6.917968, 6.92124], [0.001142, 8.597944, 8.601216], [1.754598, 6.937229, 8.687519], [1.754598, 8.684247, 6.940501], [3.483714, 0.002503, 0.005775], [3.501616, 1.75596, 1.759232], [5.218742, 0.002503, 1.749107], [5.218742, 1.745835, 0.005775], [3.520876, 0.002503, 3.52551], [3.485846, 1.753301, 5.223375], [5.218742, 0.002503, 5.223375], [5.218742, 1.753301, 3.49048], [3.520876, 0.002503, 6.92124], [3.501616, 1.75596, 8.687519], [5.218742, 0.002503, 8.697643], [5.218742, 1.753301, 6.956271], [3.520876, 3.522238, 0.005775], [3.485846, 5.220103, 1.756573], [5.218742, 3.487208, 1.756573], [5.218742, 5.220103, 0.005775], [3.486592, 3.487954, 3.491226], [3.485512, 5.220103, 5.223375], [5.218742, 3.486874, 5.223375], [5.218742, 5.220103, 3.490146], [3.486592, 3.487954, 6.955525], [3.485846, 5.220103, 8.690177], [5.218742, 3.487208, 8.690177], [5.218742, 5.220103, 6.956605], [3.520876, 6.917968, 0.005775], [3.501616, 8.684247, 1.759232], [5.218742, 6.952999, 1.756573], [5.218742, 8.694371, 0.005775], [3.486592, 6.952253, 3.491226], [3.485846, 8.686905, 5.223375], [5.218742, 6.953333, 5.223375], [5.218742, 8.686905, 3.49048], [3.486592, 6.952253, 6.955525], [3.501616, 8.684247, 8.687519], [5.218742, 6.952999, 8.690177], [5.218742, 8.686905, 6.956271], [6.95377, 0.002503, 0.005775], [6.935867, 1.75596, 1.759232], [8.596583, 0.002503, 1.845534], [8.596583, 1.842262, 0.005775], [6.916607, 0.002503, 3.52551], [6.951637, 1.753301, 5.223375], [8.693009, 0.002503, 5.223375], [8.682885, 1.75596, 3.506249], [6.916607, 0.002503, 6.92124], [6.935867, 1.75596, 8.687519], [8.596583, 0.002503, 8.601216], [8.682885, 1.75596, 6.940501], [6.916607, 3.522238, 0.005775], [6.951637, 5.220103, 1.756573], [8.682885, 3.502977, 1.759232], [8.693009, 5.220103, 0.005775], [6.950891, 3.487954, 3.491226], [6.951971, 5.220103, 5.223375], [8.685544, 3.487208, 5.223375], [8.685544, 5.220103, 3.49048], [6.950891, 3.487954, 6.955525], [6.951637, 5.220103, 8.690177], [8.682885, 3.502977, 8.687519], [8.685544, 5.220103, 6.956271], [6.916607, 6.917968, 0.005775], [6.935867, 8.684247, 1.759232], [8.682885, 6.937229, 1.759232], [8.596583, 8.597944, 0.005775], [6.950891, 6.952253, 3.491226], [6.951637, 8.686905, 5.223375], [8.685544, 6.952999, 5.223375], [8.682885, 8.684247, 3.506249], [6.950891, 6.952253, 6.955525], [6.935867, 8.684247, 8.687519], [8.682885, 6.937229, 8.687519], [8.682885, 8.684247, 6.940501]]}}, {"cell": "clean Σ5(210) tilt boundary", "dft_version": "0.2.0", "k_mesh": [5, 4, 2], "energy_eV": -514375.4687607335, "stress_GPa": [[2.1371, 0.0001, -0.1348], [0.0001, 3.2277, -0.0637], [-0.1348, -0.0637, -0.5934]], "total_site_moment_bohr_magnetons": 72.12, "start_made_by": "relaxation in the learned potential PET-OMat", "start_angstrom": {"symbols": ["Ni", "Ni", "Ni", "Ni", "Ni", "Ni", "Ni", "Ni", "Ni", "Ni", "Ni", "Ni", "Ni", "Ni", "Ni", "Ni", "Ni", "Ni", "Ni", "Ni", "Ni", "Ni", "Ni", "Ni", "Ni", "Ni", "Ni", "Ni", "Ni", "Ni", "Ni", "Ni", "Ni", "Ni", "Ni", "Ni", "Ni", "Ni", "Ni", "Ni", "Ni", "Ni", "Ni", "Ni", "Ni", "Ni", "Ni", "Ni", "Ni", "Ni", "Ni", "Ni", "Ni", "Ni", "Ni", "Ni", "Ni", "Ni", "Ni", "Ni", "Ni", "Ni", "Ni", "Ni", "Ni", "Ni", "Ni", "Ni", "Ni", "Ni", "Ni", "Ni", "Ni", "Ni", "Ni", "Ni", "Ni", "Ni", "Ni", "Ni", "Ni", "Ni", "Ni", "Ni", "Ni", "Ni", "Ni", "Ni"], "cell": [[6.9568, 0.0, 0.0], [0.0, 7.777939, -0.0], [-0.028987, 1.490772, 17.769768]], "positions": [[1.725689, 1.976491, 14.00694], [3.465594, 3.524766, 14.529342], [1.725414, 5.067471, 15.390601], [1.724205, 2.766764, 16.230009], [3.46329, 4.294978, 16.908952], [6.940482, 1.99427, 17.748361], [1.750888, 2.046204, 0.839851], [3.490792, 3.594479, 1.362253], [3.485547, 1.214253, 2.464736], [1.741833, 2.018969, 4.109696], [1.741341, 7.460923, 3.548519], [6.948535, 8.245686, 12.904457], [1.735941, 1.999016, 11.820674], [3.474649, 3.552001, 11.259497], [3.475516, 1.204352, 10.425096], [1.737266, 2.798121, 9.601908], [1.737673, 8.230225, 8.861344], [3.477462, 2.002513, 8.084547], [1.73902, 3.568457, 7.284646], [1.739609, 1.229714, 6.507849], [3.479215, 2.772849, 5.767285], [3.480165, 0.477648, 4.944097], [3.464889, 5.86546, 14.00694], [5.204794, 7.413736, 14.529342], [3.464614, 8.956441, 15.390601], [3.463405, 6.655733, 16.230009], [5.20249, 8.183947, 16.908952], [1.722882, 5.88324, 17.748361], [3.490088, 5.935173, 0.839851], [5.229992, 7.483448, 1.362253], [5.224747, 5.103223, 2.464736], [3.481033, 5.907939, 4.109696], [3.480541, 3.571954, 3.548519], [1.730935, 4.356716, 12.904457], [3.475141, 5.887986, 11.820674], [5.213849, 7.44097, 11.259497], [5.214716, 5.093322, 10.425096], [3.476466, 6.68709, 9.601908], [3.476873, 4.341256, 8.861344], [5.216662, 5.891482, 8.084547], [3.47822, 7.457426, 7.284646], [3.478809, 5.118683, 6.507849], [5.218415, 6.661819, 5.767285], [5.219365, 4.366617, 4.944097], [5.204089, 1.976491, 14.00694], [6.943994, 3.524766, 14.529342], [5.203814, 5.067471, 15.390601], [5.202605, 2.766764, 16.230009], [6.94169, 4.294978, 16.908952], [3.462082, 1.99427, 17.748361], [5.229288, 2.046204, 0.839851], [6.969192, 3.594479, 1.362253], [6.963947, 1.214253, 2.464736], [5.220233, 2.018969, 4.109696], [5.219741, 7.460923, 3.548519], [3.470135, 8.245686, 12.904457], [5.214341, 1.999016, 11.820674], [6.953049, 3.552001, 11.259497], [6.953916, 1.204352, 10.425096], [5.215666, 2.798121, 9.601908], [5.216073, 8.230225, 8.861344], [6.955862, 2.002513, 8.084547], [5.21742, 3.568457, 7.284646], [5.218009, 1.229714, 6.507849], [6.957615, 2.772849, 5.767285], [6.958565, 0.477648, 4.944097], [6.943289, 5.86546, 14.00694], [1.726394, 7.413736, 14.529342], [6.943014, 8.956441, 15.390601], [6.941805, 6.655733, 16.230009], [1.72409, 8.183947, 16.908952], [5.201282, 5.88324, 17.748361], [6.968488, 5.935173, 0.839851], [1.751592, 7.483448, 1.362253], [1.746347, 5.103223, 2.464736], [6.959433, 5.907939, 4.109696], [6.958941, 3.571954, 3.548519], [5.209335, 4.356716, 12.904457], [6.953541, 5.887986, 11.820674], [1.735449, 7.44097, 11.259497], [1.736316, 5.093322, 10.425096], [6.954866, 6.68709, 9.601908], [6.955273, 4.341256, 8.861344], [1.738262, 5.891482, 8.084547], [6.95662, 7.457426, 7.284646], [6.957209, 5.118683, 6.507849], [1.740015, 6.661819, 5.767285], [1.740965, 4.366617, 4.944097]]}, "relaxed_by_dft_angstrom": {"symbols": ["Ni", "Ni", "Ni", "Ni", "Ni", "Ni", "Ni", "Ni", "Ni", "Ni", "Ni", "Ni", "Ni", "Ni", "Ni", "Ni", "Ni", "Ni", "Ni", "Ni", "Ni", "Ni", "Ni", "Ni", "Ni", "Ni", "Ni", "Ni", "Ni", "Ni", "Ni", "Ni", "Ni", "Ni", "Ni", "Ni", "Ni", "Ni", "Ni", "Ni", "Ni", "Ni", "Ni", "Ni", "Ni", "Ni", "Ni", "Ni", "Ni", "Ni", "Ni", "Ni", "Ni", "Ni", "Ni", "Ni", "Ni", "Ni", "Ni", "Ni", "Ni", "Ni", "Ni", "Ni", "Ni", "Ni", "Ni", "Ni", "Ni", "Ni", "Ni", "Ni", "Ni", "Ni", "Ni", "Ni", "Ni", "Ni", "Ni", "Ni", "Ni", "Ni", "Ni", "Ni", "Ni", "Ni", "Ni", "Ni"], "cell": [[6.9568, 0.0, 0.0], [0.0, 7.777939, 0.0], [-0.028987, 1.490772, 17.769768]], "positions": [[1.725985, 1.972552, 14.000252], [3.465675, 3.532944, 14.53777], [1.725301, 5.07047, 15.395501], [1.724402, 2.764962, 16.223142], [3.463093, 4.296779, 16.915819], [6.940594, 1.991271, 17.74346], [1.750807, 2.038026, 0.831423], [3.490496, 3.598417, 1.368941], [3.485881, 1.221099, 2.466996], [1.742325, 2.009432, 4.12137], [1.741879, 7.462393, 3.549347], [6.948201, 8.238841, 12.902197], [1.735403, 1.997546, 11.819846], [3.474157, 3.561537, 11.247823], [3.475233, 1.210341, 10.416541], [1.736974, 2.797215, 9.600503], [1.737571, 8.229402, 8.856808], [3.477402, 2.004237, 8.085435], [1.739079, 3.566733, 7.283758], [1.739711, 1.230537, 6.512385], [3.479508, 2.773755, 5.76869], [3.480449, 0.471659, 4.952652], [3.465185, 5.861522, 14.000252], [5.204875, 7.421913, 14.53777], [3.464501, 8.95944, 15.395501], [3.463602, 6.653932, 16.223142], [5.202293, 8.185749, 16.915819], [1.722994, 5.880241, 17.74346], [3.490007, 5.926995, 0.831423], [5.229696, 7.487387, 1.368941], [5.225081, 5.110068, 2.466996], [3.481525, 5.898402, 4.12137], [3.481079, 3.573424, 3.549347], [1.730601, 4.349871, 12.902197], [3.474603, 5.886515, 11.819846], [5.213357, 7.450507, 11.247823], [5.214433, 5.09931, 10.416541], [3.476174, 6.686184, 9.600503], [3.476771, 4.340433, 8.856808], [5.216602, 5.893207, 8.085435], [3.478279, 7.455702, 7.283758], [3.478911, 5.119506, 6.512385], [5.218708, 6.662724, 5.76869], [5.219649, 4.360629, 4.952652], [5.204385, 1.972552, 14.000252], [6.944075, 3.532944, 14.53777], [5.203701, 5.07047, 15.395501], [5.202802, 2.764962, 16.223142], [6.941493, 4.296779, 16.915819], [3.462194, 1.991271, 17.74346], [5.229207, 2.038026, 0.831423], [6.968896, 3.598417, 1.368941], [6.964281, 1.221099, 2.466996], [5.220725, 2.009432, 4.12137], [5.220279, 7.462393, 3.549347], [3.469801, 8.238841, 12.902197], [5.213803, 1.997546, 11.819846], [6.952557, 3.561537, 11.247823], [6.953633, 1.210341, 10.416541], [5.215374, 2.797215, 9.600503], [5.215971, 8.229402, 8.856808], [6.955802, 2.004237, 8.085435], [5.217479, 3.566733, 7.283758], [5.218111, 1.230537, 6.512385], [6.957908, 2.773755, 5.76869], [6.958849, 0.471659, 4.952652], [6.943585, 5.861522, 14.000252], [1.726475, 7.421913, 14.53777], [6.942901, 8.95944, 15.395501], [6.942002, 6.653932, 16.223142], [1.723893, 8.185749, 16.915819], [5.201394, 5.880241, 17.74346], [6.968407, 5.926995, 0.831423], [1.751296, 7.487387, 1.368941], [1.746681, 5.110068, 2.466996], [6.959925, 5.898402, 4.12137], [6.959479, 3.573424, 3.549347], [5.209001, 4.349871, 12.902197], [6.953003, 5.886515, 11.819846], [1.734957, 7.450507, 11.247823], [1.736033, 5.09931, 10.416541], [6.954574, 6.686184, 9.600503], [6.955171, 4.340433, 8.856808], [1.738202, 5.893207, 8.085435], [6.956679, 7.455702, 7.283758], [6.957311, 5.119506, 6.512385], [1.740308, 6.662724, 5.76869], [1.741249, 4.360629, 4.952652]]}}, {"cell": "Σ5(210) tilt boundary with one La", "site": "in place of one Ni, 1.2 Å from site 3, 3 neighbours at 2.34–2.57 Å and the next at 2.84", "energy_from_the_grain_eV": -2.538, "dft_version": "0.2.0", "k_mesh": [5, 4, 2], "energy_eV": -514794.9874623674, "stress_GPa": [[-1.5988, 0.0023, -0.1414], [0.0023, -0.522, 1.0007], [-0.1414, 1.0007, -5.658]], "total_site_moment_bohr_magnetons": 68.0, "start_made_by": "relaxation in the learned potential PET-OMat", "start_angstrom": {"symbols": ["Ni", "Ni", "Ni", "Ni", "Ni", "Ni", "Ni", "Ni", "Ni", "Ni", "Ni", "Ni", "Ni", "Ni", "Ni", "Ni", "Ni", "Ni", "Ni", "Ni", "Ni", "Ni", "Ni", "Ni", "Ni", "Ni", "Ni", "Ni", "Ni", "Ni", "Ni", "Ni", "Ni", "Ni", "Ni", "Ni", "Ni", "Ni", "Ni", "Ni", "Ni", "Ni", "Ni", "Ni", "Ni", "Ni", "Ni", "Ni", "Ni", "Ni", "Ni", "Ni", "Ni", "Ni", "Ni", "Ni", "Ni", "Ni", "Ni", "Ni", "Ni", "Ni", "Ni", "Ni", "Ni", "Ni", "Ni", "Ni", "Ni", "Ni", "Ni", "Ni", "Ni", "Ni", "Ni", "Ni", "Ni", "Ni", "La", "Ni", "Ni", "Ni", "Ni", "Ni", "Ni", "Ni", "Ni", "Ni"], "cell": [[6.9568, 0.0, 0.0], [0.0, 7.777939, 0.0], [-0.028987, 1.490772, 17.769768]], "positions": [[1.747432, 1.63586, 14.067216], [3.466107, 3.231109, 14.57086], [1.775559, 4.737216, 15.489371], [1.748338, 2.443776, 16.307237], [3.463639, 3.985535, 17.005676], [6.94135, 1.719205, 17.806254], [1.747058, 1.776448, 0.870756], [3.491086, 3.32264, 1.435966], [3.485133, 1.09559, 2.463638], [1.746666, 2.159706, 4.00421], [1.744141, 7.610009, 3.579013], [6.946107, 10.118194, 12.728739], [2.08581, 2.05186, 11.843672], [3.47214, 3.786747, 11.098536], [3.473846, 1.448318, 10.098629], [1.707067, 2.977686, 9.578617], [1.700081, 8.418057, 8.722778], [3.477801, 2.201456, 7.948456], [1.730061, 3.733687, 7.243858], [1.734793, 1.404356, 6.423753], [3.479753, 2.935185, 5.707964], [3.481024, 0.63062, 4.924592], [3.465615, 5.577925, 14.02369], [5.165448, 7.084177, 14.725385], [3.464921, 8.652598, 15.503434], [3.46469, 6.328785, 16.323212], [5.207192, 7.890122, 17.01109], [1.71987, 5.597799, 17.814545], [3.489882, 5.664485, 0.882101], [5.244094, 7.217814, 1.442881], [5.236541, 5.004292, 2.475945], [3.482019, 6.045698, 4.038186], [3.481756, 3.744429, 3.560504], [1.777255, 4.18228, 12.931368], [3.475196, 5.984297, 11.827861], [4.972361, 7.657211, 10.972513], [5.232918, 5.306472, 10.384499], [3.475941, 6.778839, 9.439811], [3.477078, 4.48534, 8.779225], [5.242585, 6.058946, 8.033141], [3.478447, 7.631751, 7.218524], [3.479117, 5.285895, 6.473702], [5.214783, 6.809969, 5.738768], [5.213215, 4.515328, 4.940437], [5.185225, 1.63587, 14.067752], [6.943378, 3.16879, 14.834965], [5.154049, 4.737629, 15.489499], [5.180332, 2.444204, 16.307685], [6.941647, 4.02315, 17.028336], [3.463012, 1.702148, 17.827099], [5.232915, 1.776384, 0.871586], [6.969893, 3.33518, 1.46384], [6.964199, 1.097483, 2.469629], [5.217696, 2.159774, 4.003755], [5.219408, 7.610257, 3.578508], [3.467822, 8.03471, 13.031632], [4.852105, 2.050417, 11.845437], [6.952796, 3.905733, 11.118824], [6.953529, 1.431545, 10.424651], [5.243876, 2.976896, 9.580646], [5.253134, 8.418662, 8.723799], [6.955316, 2.187789, 8.032631], [5.226413, 3.733818, 7.244268], [5.223636, 1.404322, 6.423901], [6.957717, 2.927216, 5.738618], [6.959242, 0.6292, 4.924103], [6.943908, 5.342882, 14.113424], [1.765998, 7.084226, 14.727995], [6.943387, 8.623762, 15.479494], [6.942413, 6.337107, 16.269937], [1.719965, 7.890244, 17.011658], [5.206046, 5.597655, 17.815045], [6.968701, 5.660273, 0.84953], [1.738505, 7.218459, 1.443078], [1.734271, 5.005188, 2.476259], [6.960224, 6.046368, 4.043091], [6.9604, 3.734984, 3.594835], [5.158161, 4.18334, 12.930325], [6.951805, 7.143773, 12.534909], [1.97649, 7.656569, 10.972065], [1.717335, 5.306804, 10.384186], [6.954477, 6.86902, 9.590266], [6.954814, 4.534541, 8.804034], [1.711857, 6.058381, 8.033119], [6.956296, 7.620976, 7.21556], [6.957263, 5.281197, 6.451463], [1.743989, 6.810048, 5.739241], [1.748572, 4.515522, 4.940571]]}, "relaxed_by_dft_angstrom": {"symbols": ["Ni", "Ni", "Ni", "Ni", "Ni", "Ni", "Ni", "Ni", "Ni", "Ni", "Ni", "Ni", "Ni", "Ni", "Ni", "Ni", "Ni", "Ni", "Ni", "Ni", "Ni", "Ni", "Ni", "Ni", "Ni", "Ni", "Ni", "Ni", "Ni", "Ni", "Ni", "Ni", "Ni", "Ni", "Ni", "Ni", "Ni", "Ni", "Ni", "Ni", "Ni", "Ni", "Ni", "Ni", "Ni", "Ni", "Ni", "Ni", "Ni", "Ni", "Ni", "Ni", "Ni", "Ni", "Ni", "Ni", "Ni", "Ni", "Ni", "Ni", "Ni", "Ni", "Ni", "Ni", "Ni", "Ni", "Ni", "Ni", "Ni", "Ni", "Ni", "Ni", "Ni", "Ni", "Ni", "Ni", "Ni", "Ni", "La", "Ni", "Ni", "Ni", "Ni", "Ni", "Ni", "Ni", "Ni", "Ni"], "cell": [[6.9568, 0.0, 0.0], [0.0, 7.777939, 0.0], [-0.028987, 1.490772, 17.769768]], "positions": [[1.768368, 1.694343, 14.068756], [3.465622, 3.275779, 14.60774], [1.772143, 4.785024, 15.492771], [1.743195, 2.486092, 16.313543], [3.463002, 4.025576, 17.002862], [6.940521, 1.759431, 17.805236], [1.745662, 1.824587, 0.876979], [3.490948, 3.368973, 1.422044], [3.485209, 1.125352, 2.468198], [1.74596, 2.125424, 4.025503], [1.7462, 7.578978, 3.572259], [6.947905, 10.141328, 12.757245], [2.034223, 2.019211, 11.800913], [3.473482, 3.728319, 11.130282], [3.474716, 1.413031, 10.118134], [1.713753, 2.952086, 9.562046], [1.700399, 8.392338, 8.731124], [3.477836, 2.172589, 7.954758], [1.731691, 3.710739, 7.238881], [1.736007, 1.378473, 6.429682], [3.479698, 2.912312, 5.711415], [3.480812, 0.604752, 4.923056], [3.464841, 5.609489, 14.030075], [5.150392, 7.126754, 14.729883], [3.464905, 8.691514, 15.503884], [3.463561, 6.372104, 16.332744], [5.207262, 7.929417, 17.006239], [1.717274, 5.640587, 17.815541], [3.489729, 5.713979, 0.883754], [5.242506, 7.26164, 1.43037], [5.232227, 5.0279, 2.477636], [3.481742, 6.0109, 4.053063], [3.481724, 3.708617, 3.555637], [1.779426, 4.15336, 12.945267], [3.475339, 5.946886, 11.821471], [4.971802, 7.607741, 10.976124], [5.225748, 5.262469, 10.375676], [3.476502, 6.75778, 9.437028], [3.477034, 4.462558, 8.782578], [5.240047, 6.032637, 8.030016], [3.478467, 7.606124, 7.218432], [3.479094, 5.261344, 6.473395], [5.215695, 6.787875, 5.737859], [5.214641, 4.489844, 4.933199], [5.164177, 1.694731, 14.068196], [6.942742, 3.201441, 14.825553], [5.156369, 4.785692, 15.493145], [5.183662, 2.486256, 16.313474], [6.941168, 4.056637, 17.025308], [3.462362, 1.746907, 17.825135], [5.233931, 1.824487, 0.877336], [6.969357, 3.378605, 1.449257], [6.963805, 1.12013, 2.474451], [5.217639, 2.125456, 4.025582], [5.217149, 7.579039, 3.572028], [3.46806, 8.060445, 13.016088], [4.90888, 2.018189, 11.801204], [6.953813, 3.838997, 11.105973], [6.953876, 1.397221, 10.415841], [5.238254, 2.951737, 9.563063], [5.25341, 8.392676, 8.731723], [6.955779, 2.157704, 8.025532], [5.225087, 3.710745, 7.239044], [5.222368, 1.378435, 6.429839], [6.957971, 2.905999, 5.737442], [6.959132, 0.602465, 4.919928], [6.943472, 5.399279, 14.142186], [1.779781, 7.126905, 14.731516], [6.942792, 8.664853, 15.46601], [6.941752, 6.386211, 16.284718], [1.718774, 7.92965, 17.006594], [5.207199, 5.640558, 17.815684], [6.968417, 5.711399, 0.857897], [1.739365, 7.262113, 1.430427], [1.738276, 5.028519, 2.477874], [6.959999, 6.012754, 4.053885], [6.960125, 3.701276, 3.584931], [5.157395, 4.152946, 12.946226], [6.951626, 7.091934, 12.524617], [1.978489, 7.607252, 10.975465], [1.725297, 5.262813, 10.375368], [6.954662, 6.832879, 9.574819], [6.955167, 4.511225, 8.799237], [1.71502, 6.032451, 8.029894], [6.956623, 7.597095, 7.215071], [6.957449, 5.25998, 6.449869], [1.743315, 6.787875, 5.737983], [1.746836, 4.489989, 4.93315]]}}, {"cell": "Σ5(210) tilt boundary with one La", "site": "in place of one Ni, 1.2 Å from site 3, 3 neighbours at 2.32–2.57 Å and the next at 2.86", "energy_from_the_grain_eV": -2.503, "dft_version": "0.2.0", "k_mesh": [5, 4, 2], "energy_eV": -514794.9686032245, "stress_GPa": [[-1.7011, -0.0055, -0.1447], [-0.0055, -0.7736, -1.2438], [-0.1447, -1.2438, -5.5127]], "total_site_moment_bohr_magnetons": 67.91, "start_made_by": "relaxation in the learned potential PET-OMat", "start_angstrom": {"symbols": ["Ni", "Ni", "Ni", "Ni", "Ni", "Ni", "Ni", "Ni", "Ni", "Ni", "Ni", "Ni", "Ni", "Ni", "Ni", "Ni", "Ni", "Ni", "Ni", "Ni", "Ni", "Ni", "Ni", "Ni", "Ni", "Ni", "Ni", "Ni", "Ni", "Ni", "Ni", "Ni", "Ni", "Ni", "Ni", "Ni", "Ni", "Ni", "Ni", "Ni", "Ni", "Ni", "Ni", "Ni", "Ni", "Ni", "Ni", "Ni", "Ni", "Ni", "Ni", "La", "Ni", "Ni", "Ni", "Ni", "Ni", "Ni", "Ni", "Ni", "Ni", "Ni", "Ni", "Ni", "Ni", "Ni", "Ni", "Ni", "Ni", "Ni", "Ni", "Ni", "Ni", "Ni", "Ni", "Ni", "Ni", "Ni", "Ni", "Ni", "Ni", "Ni", "Ni", "Ni", "Ni", "Ni", "Ni", "Ni"], "cell": [[6.9568, 0.0, 0.0], [0.0, 7.777939, 0.0], [-0.028987, 1.490772, 17.769768]], "positions": [[1.700106, 1.661066, 13.965446], [3.466709, 3.220675, 14.317905], [1.67469, 4.790323, 15.339922], [1.646891, 2.48681, 16.085085], [3.463451, 4.066141, 16.67602], [6.941177, 1.66705, 17.747667], [2.033052, 1.759935, 0.536634], [3.49283, 3.435879, 1.37269], [3.483484, 1.373209, 2.588862], [1.777798, 2.292746, 4.303428], [1.780079, 7.744752, 3.609822], [6.946929, 8.238676, 12.856023], [1.737173, 2.203201, 11.85852], [3.473489, 3.750153, 11.25737], [3.475037, 1.415685, 10.439552], [1.735888, 3.004316, 9.639415], [1.733491, 8.450368, 8.910418], [3.477159, 2.239603, 8.142177], [1.735297, 3.813141, 7.349546], [1.731605, 1.486069, 6.604511], [3.479925, 3.057776, 5.864399], [3.480787, 0.736943, 5.061147], [3.467581, 5.53557, 14.02903], [5.191346, 7.133783, 14.382099], [3.466243, 8.638315, 15.249123], [3.46431, 6.408387, 16.148368], [5.228554, 7.899992, 16.867647], [1.712313, 5.582113, 17.696593], [3.489046, 5.630771, 0.671039], [4.900939, 7.354712, 1.365092], [5.162457, 5.233897, 2.501782], [3.481237, 6.144946, 4.170493], [3.480415, 3.801929, 3.571936], [1.726916, 4.424298, 12.848681], [3.474366, 6.090043, 11.89809], [5.213355, 7.634511, 11.247352], [5.202293, 5.298494, 10.449225], [3.475362, 6.88999, 9.655021], [3.476434, 4.558884, 8.907197], [5.214984, 6.127701, 8.145679], [3.478008, 7.707294, 7.36653], [3.478921, 5.38521, 6.605987], [5.189925, 6.942457, 5.853956], [5.172422, 4.644479, 5.045451], [5.234209, 1.662475, 13.965695], [6.946012, 3.271445, 14.317885], [5.256148, 4.788508, 15.339878], [5.280832, 2.485867, 16.086014], [6.94226, 4.020953, 16.919125], [3.461452, 1.650184, 17.39226], [4.949181, 1.758731, 0.537146], [6.967346, 2.24925, 2.083379], [6.963696, -0.729194, 2.304489], [5.183777, 2.292039, 4.300495], [5.184249, 7.743294, 3.60878], [3.470302, 8.317248, 12.822891], [5.211689, 2.202333, 11.858065], [6.95181, 3.740193, 11.254379], [6.953731, 1.410797, 10.450372], [5.215553, 3.004243, 9.639395], [5.219492, 8.450442, 8.910126], [6.955647, 2.242309, 8.13355], [5.22078, 3.813291, 7.349902], [5.225873, 1.486228, 6.604066], [6.957472, 3.049984, 5.815214], [6.958699, 0.756877, 5.025833], [6.94476, 5.61884, 13.969464], [1.742564, 7.133256, 14.38032], [6.94366, 8.639024, 15.339582], [6.942009, 6.360177, 16.162253], [1.697919, 7.899219, 16.866305], [5.213139, 5.581875, 17.695802], [6.968551, 5.481264, 0.695398], [2.0733, 7.354488, 1.365812], [1.805046, 5.233713, 2.501116], [6.958298, 6.212947, 4.411267], [6.959967, 4.049343, 3.652165], [5.211889, 4.422815, 12.848786], [6.952601, 6.065996, 11.834583], [1.733317, 7.634656, 11.248739], [1.747964, 5.29862, 10.449251], [6.95426, 6.894984, 9.63563], [6.954921, 4.558505, 8.922737], [1.73916, 6.127574, 8.145156], [6.956465, 7.694913, 7.345681], [6.956645, 5.360353, 6.620408], [1.768946, 6.942793, 5.853634], [1.78816, 4.645213, 5.045887]]}, "relaxed_by_dft_angstrom": {"symbols": ["Ni", "Ni", "Ni", "Ni", "Ni", "Ni", "Ni", "Ni", "Ni", "Ni", "Ni", "Ni", "Ni", "Ni", "Ni", "Ni", "Ni", "Ni", "Ni", "Ni", "Ni", "Ni", "Ni", "Ni", "Ni", "Ni", "Ni", "Ni", "Ni", "Ni", "Ni", "Ni", "Ni", "Ni", "Ni", "Ni", "Ni", "Ni", "Ni", "Ni", "Ni", "Ni", "Ni", "Ni", "Ni", "Ni", "Ni", "Ni", "Ni", "Ni", "Ni", "La", "Ni", "Ni", "Ni", "Ni", "Ni", "Ni", "Ni", "Ni", "Ni", "Ni", "Ni", "Ni", "Ni", "Ni", "Ni", "Ni", "Ni", "Ni", "Ni", "Ni", "Ni", "Ni", "Ni", "Ni", "Ni", "Ni", "Ni", "Ni", "Ni", "Ni", "Ni", "Ni", "Ni", "Ni", "Ni", "Ni"], "cell": [[6.9568, 0.0, 0.0], [0.0, 7.777939, 0.0], [-0.028987, 1.490772, 17.769768]], "positions": [[1.713127, 1.762585, 13.950847], [3.466096, 3.340167, 14.397621], [1.692942, 4.885123, 15.333929], [1.663046, 2.573284, 16.094416], [3.463032, 4.153317, 16.710753], [6.940258, 1.758769, 17.728815], [2.023813, 1.844124, 0.550514], [3.490671, 3.507046, 1.366122], [3.484694, 1.360235, 2.565208], [1.794622, 2.247481, 4.307213], [1.80963, 7.692134, 3.612466], [6.947481, 8.220049, 12.868715], [1.740277, 2.127265, 11.821928], [3.474234, 3.673822, 11.24827], [3.475662, 1.341921, 10.435697], [1.734429, 2.947801, 9.627342], [1.733574, 8.392285, 8.906379], [3.477573, 2.181559, 8.139723], [1.732943, 3.759675, 7.34636], [1.731686, 1.430457, 6.601205], [3.479861, 3.007362, 5.869082], [3.481425, 0.695299, 5.06281], [3.46537, 5.664444, 13.995755], [5.209152, 7.233048, 14.435534], [3.464696, 8.736807, 15.256883], [3.463103, 6.488844, 16.152313], [5.225723, 7.981954, 16.855089], [1.714667, 5.673539, 17.692392], [3.4893, 5.727812, 0.703294], [4.961831, 7.413024, 1.324638], [5.16046, 5.274102, 2.504806], [3.481373, 6.098608, 4.203676], [3.481057, 3.773897, 3.578432], [1.73529, 4.370699, 12.862943], [3.475017, 6.006953, 11.841453], [5.213651, 7.561601, 11.248675], [5.209157, 5.229302, 10.441683], [3.476238, 6.834962, 9.635639], [3.476905, 4.502413, 8.902364], [5.21801, 6.069664, 8.140506], [3.478524, 7.652265, 7.358552], [3.479, 5.328762, 6.604604], [5.194936, 6.890252, 5.854331], [5.17542, 4.595017, 5.047346], [5.218115, 1.762106, 13.950968], [6.943854, 3.358001, 14.384881], [5.23586, 4.884864, 15.333814], [5.263236, 2.573028, 16.094671], [6.941215, 4.110275, 16.891148], [3.461397, 1.734408, 17.425222], [4.956753, 1.843975, 0.551362], [6.966899, 2.322142, 2.071659], [6.964766, -0.723427, 2.347374], [5.167785, 2.247378, 4.30563], [5.155677, 7.690657, 3.611117], [3.469391, 8.23241, 12.850936], [5.210562, 2.12727, 11.822179], [6.95256, 3.670409, 11.260083], [6.953987, 1.341902, 10.443327], [5.218255, 2.947793, 9.627493], [5.220367, 8.392341, 8.906364], [6.956068, 2.181528, 8.128405], [5.223821, 3.75975, 7.346693], [5.226527, 1.430696, 6.601164], [6.95777, 2.987081, 5.823268], [6.958855, 0.712151, 5.00822], [6.943971, 5.688212, 13.956634], [1.721883, 7.233395, 14.435643], [6.942934, 8.750307, 15.330874], [6.941627, 6.442037, 16.158998], [1.699399, 7.981836, 16.855406], [5.209076, 5.67354, 17.691911], [6.968398, 5.60426, 0.679325], [2.015896, 7.412564, 1.326225], [1.808705, 5.272899, 2.502604], [6.95897, 6.178051, 4.403141], [6.95953, 3.996721, 3.680158], [5.203155, 4.37111, 12.862805], [6.953707, 6.004555, 11.816237], [1.734484, 7.561641, 11.248631], [1.741902, 5.229293, 10.441566], [6.954688, 6.838906, 9.629339], [6.955294, 4.500138, 8.920184], [1.737047, 6.069656, 8.140377], [6.956791, 7.642614, 7.339661], [6.957284, 5.306213, 6.618575], [1.764406, 6.890404, 5.854336], [1.785401, 4.595537, 5.046917]]}}, {"cell": "Σ5(210) tilt boundary with one La", "site": "in place of one Ni, 0.1 Å from site 3, 12 neighbours at 2.70–2.76 Å and the next at 3.46", "energy_from_the_grain_eV": -2.284, "dft_version": "0.2.0", "k_mesh": [5, 4, 2], "energy_eV": -514794.8085085434, "stress_GPa": [[-0.9485, -0.0002, -0.1284], [-0.0002, 0.1003, -0.0546], [-0.1284, -0.0546, -4.9148]], "total_site_moment_bohr_magnetons": 68.15, "start_made_by": "relaxation in the learned potential PET-OMat", "start_angstrom": {"symbols": ["Ni", "Ni", "Ni", "Ni", "Ni", "Ni", "Ni", "Ni", "Ni", "Ni", "Ni", "Ni", "Ni", "Ni", "Ni", "Ni", "Ni", "Ni", "Ni", "Ni", "Ni", "Ni", "Ni", "Ni", "Ni", "Ni", "Ni", "Ni", "Ni", "Ni", "Ni", "Ni", "Ni", "Ni", "Ni", "Ni", "Ni", "Ni", "Ni", "Ni", "Ni", "Ni", "Ni", "Ni", "Ni", "Ni", "Ni", "Ni", "Ni", "Ni", "Ni", "Ni", "Ni", "Ni", "Ni", "La", "Ni", "Ni", "Ni", "Ni", "Ni", "Ni", "Ni", "Ni", "Ni", "Ni", "Ni", "Ni", "Ni", "Ni", "Ni", "Ni", "Ni", "Ni", "Ni", "Ni", "Ni", "Ni", "Ni", "Ni", "Ni", "Ni", "Ni", "Ni", "Ni", "Ni", "Ni", "Ni"], "cell": [[6.9568, 0.0, 0.0], [0.0, 7.777939, 0.0], [-0.028987, 1.490772, 17.769768]], "positions": [[1.585894, 2.025, 14.058021], [3.465764, 3.447854, 14.561034], [1.717728, 5.054682, 15.443929], [1.721724, 2.773817, 16.29922], [3.463632, 4.305412, 16.942985], [6.941132, 2.014116, 17.822005], [1.745882, 2.06663, 0.895528], [3.490568, 3.612647, 1.386369], [3.485879, 1.237332, 2.500647], [1.741422, 2.029407, 4.10302], [1.742279, 7.474169, 3.577922], [6.947151, 8.192025, 12.915044], [1.580165, 2.040672, 11.785363], [3.473875, 3.457802, 11.242895], [3.476301, 1.24392, 10.28481], [1.73523, 2.786598, 9.546235], [1.739924, 8.228829, 8.768208], [3.477543, 2.017545, 8.007032], [1.741227, 3.570026, 7.24777], [1.739164, 1.238567, 6.466664], [3.479196, 2.785349, 5.738374], [3.480071, 0.484419, 4.947949], [3.465365, 5.735704, 14.054597], [5.280101, 7.410102, 14.741072], [3.464007, 9.015886, 15.546193], [3.463974, 6.666616, 16.244019], [5.198011, 8.198569, 17.017749], [1.73621, 5.890412, 17.781855], [3.490366, 5.946745, 0.879125], [5.227298, 7.515961, 1.422675], [5.218342, 5.120765, 2.486874], [3.481027, 5.912985, 4.120397], [3.48031, 3.595654, 3.551912], [1.716886, 4.323155, 12.909619], [3.47373, 5.739773, 11.776491], [5.289594, 7.429116, 11.062951], [5.217597, 5.069169, 10.378378], [3.476076, 6.679496, 9.589059], [3.476666, 4.327383, 8.83618], [5.20375, 5.881598, 8.057623], [3.478221, 7.452595, 7.256276], [3.478655, 5.11985, 6.494062], [5.216469, 6.662551, 5.763724], [5.220961, 4.374933, 4.940357], [5.345179, 2.025911, 14.058047], [6.944512, 3.617002, 14.632402], [5.211806, 5.054267, 15.444257], [5.206503, 2.773793, 16.299261], [6.942064, 4.295971, 16.983906], [3.462652, 2.038468, 17.840579], [5.234458, 2.066808, 0.895617], [6.969108, 3.636421, 1.390521], [6.964409, 1.233823, 2.497943], [5.221218, 2.029426, 4.102768], [5.217839, 7.474174, 3.577906], [3.469334, 8.202689, 12.907349], [5.367223, 2.041166, 11.785073], [6.952703, 3.635666, 11.157266], [6.95326, 1.203798, 10.291897], [5.217075, 2.787076, 9.546094], [5.213972, 8.228627, 8.768332], [6.955848, 2.007104, 8.023393], [5.215159, 3.569952, 7.24756], [5.218481, 1.238727, 6.466553], [6.957946, 2.784845, 5.743637], [6.958481, 0.484104, 4.944277], [6.943159, 5.884743, 14.015628], [1.65007, 7.410195, 14.74063], [6.94286, 8.969993, 15.535745], [6.942707, 6.627432, 16.329714], [1.72874, 8.198647, 17.017933], [5.189182, 5.890312, 17.78161], [6.968351, 5.954063, 0.900053], [1.754121, 7.51576, 1.422847], [1.75337, 5.121462, 2.486715], [6.959495, 5.913574, 4.110666], [6.958619, 3.591059, 3.551577], [5.222312, 4.323079, 12.910084], [6.953137, 5.897413, 11.814075], [1.659216, 7.428953, 11.061596], [1.733059, 5.068795, 10.377902], [6.954348, 6.635356, 9.509995], [6.95533, 4.32458, 8.796306], [1.750759, 5.881942, 8.057541], [6.956516, 7.455352, 7.242447], [6.957095, 5.124381, 6.487962], [1.741895, 6.662608, 5.763697], [1.739286, 4.375004, 4.940275]]}, "relaxed_by_dft_angstrom": {"symbols": ["Ni", "Ni", "Ni", "Ni", "Ni", "Ni", "Ni", "Ni", "Ni", "Ni", "Ni", "Ni", "Ni", "Ni", "Ni", "Ni", "Ni", "Ni", "Ni", "Ni", "Ni", "Ni", "Ni", "Ni", "Ni", "Ni", "Ni", "Ni", "Ni", "Ni", "Ni", "Ni", "Ni", "Ni", "Ni", "Ni", "Ni", "Ni", "Ni", "Ni", "Ni", "Ni", "Ni", "Ni", "Ni", "Ni", "Ni", "Ni", "Ni", "Ni", "Ni", "Ni", "Ni", "Ni", "Ni", "La", "Ni", "Ni", "Ni", "Ni", "Ni", "Ni", "Ni", "Ni", "Ni", "Ni", "Ni", "Ni", "Ni", "Ni", "Ni", "Ni", "Ni", "Ni", "Ni", "Ni", "Ni", "Ni", "Ni", "Ni", "Ni", "Ni", "Ni", "Ni", "Ni", "Ni", "Ni", "Ni"], "cell": [[6.9568, 0.0, 0.0], [0.0, 7.777939, 0.0], [-0.028987, 1.490772, 17.769768]], "positions": [[1.586632, 2.028817, 14.060529], [3.465269, 3.442439, 14.571236], [1.71695, 5.062502, 15.448827], [1.722446, 2.778058, 16.298849], [3.462891, 4.307501, 16.946107], [6.940261, 2.016437, 17.818264], [1.746616, 2.065112, 0.897348], [3.490398, 3.610185, 1.390029], [3.485682, 1.233757, 2.499484], [1.741815, 2.031074, 4.101802], [1.742508, 7.475269, 3.575232], [6.948207, 8.202955, 12.912522], [1.588964, 2.041706, 11.781997], [3.474548, 3.452794, 11.231698], [3.476338, 1.241334, 10.284288], [1.737281, 2.789623, 9.546616], [1.739353, 8.230981, 8.770742], [3.477775, 2.017752, 8.004258], [1.740869, 3.570863, 7.246414], [1.738636, 1.239641, 6.466997], [3.479607, 2.785481, 5.736687], [3.480342, 0.486877, 4.944809], [3.465013, 5.730777, 14.062005], [5.281491, 7.402046, 14.747504], [3.463352, 9.014838, 15.546977], [3.463272, 6.668945, 16.253723], [5.199201, 8.200477, 17.014687], [1.736028, 5.89223, 17.788654], [3.489733, 5.947956, 0.885273], [5.229275, 7.513988, 1.420681], [5.218152, 5.118241, 2.488344], [3.481429, 5.914947, 4.117112], [3.481034, 3.597115, 3.554917], [1.717517, 4.316732, 12.91004], [3.47448, 5.732957, 11.772998], [5.289271, 7.419631, 11.055294], [5.218913, 5.073126, 10.376335], [3.476483, 6.679728, 9.583121], [3.476932, 4.32945, 8.831057], [5.203443, 5.882868, 8.053847], [3.478304, 7.455018, 7.254251], [3.47889, 5.121871, 6.489276], [5.216905, 6.664963, 5.76039], [5.221999, 4.377609, 4.938675], [5.343876, 2.029688, 14.060297], [6.943927, 3.612144, 14.633508], [5.211453, 5.061997, 15.448807], [5.203943, 2.777797, 16.298785], [6.941221, 4.301379, 16.982592], [3.461691, 2.036678, 17.842463], [5.232748, 2.065126, 0.896966], [6.968592, 3.63078, 1.393433], [6.964124, 1.234739, 2.494722], [5.22135, 2.031053, 4.101868], [5.219151, 7.475249, 3.575265], [3.469875, 8.183266, 12.910588], [5.360062, 2.040976, 11.781787], [6.952779, 3.625923, 11.159186], [6.953995, 1.200342, 10.305139], [5.215648, 2.789814, 9.546649], [5.214981, 8.230798, 8.770805], [6.956007, 2.007888, 8.027956], [5.215919, 3.570864, 7.246356], [5.219404, 1.239548, 6.46704], [6.957929, 2.785764, 5.745291], [6.958764, 0.487481, 4.940725], [6.943037, 5.885446, 14.018255], [1.647873, 7.402156, 14.746857], [6.94256, 8.968522, 15.526537], [6.941634, 6.63185, 16.337881], [1.726003, 8.20027, 17.014645], [5.187817, 5.89236, 17.788592], [6.967982, 5.952197, 0.902675], [1.751241, 7.513828, 1.420657], [1.753236, 5.118267, 2.488213], [6.95989, 5.9161, 4.107637], [6.959375, 3.591319, 3.554192], [5.222084, 4.316768, 12.90988], [6.953604, 5.897262, 11.812902], [1.661214, 7.419387, 11.054494], [1.731973, 5.072626, 10.376097], [6.954777, 6.639082, 9.504744], [6.955316, 4.329434, 8.798595], [1.751647, 5.882881, 8.053843], [6.956849, 7.456726, 7.240299], [6.957379, 5.125403, 6.485748], [1.742002, 6.664979, 5.760338], [1.73879, 4.377531, 4.938647]]}}, {"cell": "clean Σ9(221) tilt boundary", "dft_version": "0.2.0", "k_mesh": [5, 5, 2], "energy_eV": -561138.5082560682, "stress_GPa": [[1.4584, -0.0, 0.0], [-0.0, -0.1694, -0.0], [0.0, -0.0, -0.5328]], "total_site_moment_bohr_magnetons": 76.3, "start_made_by": "relaxation in the learned potential PET-OMat", "start_angstrom": {"symbols": ["Ni", "Ni", "Ni", "Ni", "Ni", "Ni", "Ni", "Ni", "Ni", "Ni", "Ni", "Ni", "Ni", "Ni", "Ni", "Ni", "Ni", "Ni", "Ni", "Ni", "Ni", "Ni", "Ni", "Ni", "Ni", "Ni", "Ni", "Ni", "Ni", "Ni", "Ni", "Ni", "Ni", "Ni", "Ni", "Ni", "Ni", "Ni", "Ni", "Ni", "Ni", "Ni", "Ni", "Ni", "Ni", "Ni", "Ni", "Ni", "Ni", "Ni", "Ni", "Ni", "Ni", "Ni", "Ni", "Ni", "Ni", "Ni", "Ni", "Ni", "Ni", "Ni", "Ni", "Ni", "Ni", "Ni", "Ni", "Ni", "Ni", "Ni", "Ni", "Ni", "Ni", "Ni", "Ni", "Ni", "Ni", "Ni", "Ni", "Ni", "Ni", "Ni", "Ni", "Ni", "Ni", "Ni", "Ni", "Ni", "Ni", "Ni", "Ni", "Ni", "Ni", "Ni", "Ni", "Ni"], "cell": [[7.378801, -0.0, -0.0], [0.0, 7.378801, -0.0], [0.0, 0.0, 19.057389]], "positions": [[3.07473, 4.954453, 14.376013], [4.304531, 1.265053, 15.427289], [3.07473, 3.251976, 15.909833], [4.304531, 5.379614, 16.408877], [3.07473, 7.372618, 17.054974], [4.304531, 2.057032, 17.678856], [3.07473, 4.133414, 18.191449], [4.304531, 6.157367, 18.790021], [0.61513, 0.814702, 0.331964], [1.84493, 2.904012, 0.885254], [0.61513, 4.940148, 1.484586], [1.84493, 6.964101, 2.083158], [0.61513, 1.661682, 2.595752], [1.84493, 3.724896, 3.219634], [0.61513, 5.717901, 3.86573], [1.84493, 0.466738, 4.364774], [1.84493, 6.941376, 13.893469], [3.07473, 1.690213, 13.394425], [1.84493, 3.683218, 12.748328], [3.07473, 5.746432, 12.124446], [1.84493, 0.444014, 11.611853], [3.07473, 2.467966, 11.013281], [1.84493, 4.504102, 10.413949], [3.07473, 6.593412, 9.860659], [1.84493, 1.250748, 9.261327], [3.07473, 3.2747, 8.662755], [1.84493, 5.351082, 8.150161], [3.07473, 0.035496, 7.526279], [1.84493, 2.0285, 6.880183], [3.07473, 4.156139, 6.381139], [1.84493, 6.143061, 5.898594], [3.07473, 2.453661, 4.847318], [5.534331, 4.954453, 14.376013], [6.764131, 1.265053, 15.427289], [5.534331, 3.251976, 15.909833], [6.764131, 5.379614, 16.408877], [5.534331, 7.372618, 17.054974], [6.764131, 2.057032, 17.678856], [5.534331, 4.133414, 18.191449], [6.764131, 6.157367, 18.790021], [3.07473, 0.814702, 0.331964], [4.304531, 2.904012, 0.885254], [3.07473, 4.940148, 1.484586], [4.304531, 6.964101, 2.083158], [3.07473, 1.661682, 2.595752], [4.304531, 3.724896, 3.219634], [3.07473, 5.717901, 3.86573], [4.304531, 0.466738, 4.364774], [4.304531, 6.941376, 13.893469], [5.534331, 1.690213, 13.394425], [4.304531, 3.683218, 12.748328], [5.534331, 5.746432, 12.124446], [4.304531, 0.444014, 11.611853], [5.534331, 2.467966, 11.013281], [4.304531, 4.504102, 10.413949], [5.534331, 6.593412, 9.860659], [4.304531, 1.250748, 9.261327], [5.534331, 3.2747, 8.662755], [4.304531, 5.351082, 8.150161], [5.534331, 0.035496, 7.526279], [4.304531, 2.0285, 6.880183], [5.534331, 4.156139, 6.381139], [4.304531, 6.143061, 5.898594], [5.534331, 2.453661, 4.847318], [0.61513, 4.954453, 14.376013], [1.84493, 1.265053, 15.427289], [0.61513, 3.251976, 15.909833], [1.84493, 5.379614, 16.408877], [0.61513, 7.372618, 17.054974], [1.84493, 2.057032, 17.678856], [0.61513, 4.133414, 18.191449], [1.84493, 6.157367, 18.790021], [5.534331, 0.814702, 0.331964], [6.764131, 2.904012, 0.885254], [5.534331, 4.940148, 1.484586], [6.764131, 6.964101, 2.083158], [5.534331, 1.661682, 2.595752], [6.764131, 3.724896, 3.219634], [5.534331, 5.717901, 3.86573], [6.764131, 0.466738, 4.364774], [6.764131, 6.941376, 13.893469], [0.61513, 1.690213, 13.394425], [6.764131, 3.683218, 12.748328], [0.61513, 5.746432, 12.124446], [6.764131, 0.444014, 11.611853], [0.61513, 2.467966, 11.013281], [6.764131, 4.504102, 10.413949], [0.61513, 6.593412, 9.860659], [6.764131, 1.250748, 9.261327], [0.61513, 3.2747, 8.662755], [6.764131, 5.351082, 8.150161], [0.61513, 0.035496, 7.526279], [6.764131, 2.0285, 6.880183], [0.61513, 4.156139, 6.381139], [6.764131, 6.143061, 5.898594], [0.61513, 2.453661, 4.847318]]}, "relaxed_by_dft_angstrom": {"symbols": ["Ni", "Ni", "Ni", "Ni", "Ni", "Ni", "Ni", "Ni", "Ni", "Ni", "Ni", "Ni", "Ni", "Ni", "Ni", "Ni", "Ni", "Ni", "Ni", "Ni", "Ni", "Ni", "Ni", "Ni", "Ni", "Ni", "Ni", "Ni", "Ni", "Ni", "Ni", "Ni", "Ni", "Ni", "Ni", "Ni", "Ni", "Ni", "Ni", "Ni", "Ni", "Ni", "Ni", "Ni", "Ni", "Ni", "Ni", "Ni", "Ni", "Ni", "Ni", "Ni", "Ni", "Ni", "Ni", "Ni", "Ni", "Ni", "Ni", "Ni", "Ni", "Ni", "Ni", "Ni", "Ni", "Ni", "Ni", "Ni", "Ni", "Ni", "Ni", "Ni", "Ni", "Ni", "Ni", "Ni", "Ni", "Ni", "Ni", "Ni", "Ni", "Ni", "Ni", "Ni", "Ni", "Ni", "Ni", "Ni", "Ni", "Ni", "Ni", "Ni", "Ni", "Ni", "Ni", "Ni"], "cell": [[7.378801, 0.0, 0.0], [0.0, 7.378801, 0.0], [0.0, 0.0, 19.057389]], "positions": [[3.07473, 4.957067, 14.374823], [4.304531, 1.267666, 15.428479], [3.07473, 3.258985, 15.918489], [4.304531, 5.375549, 16.419784], [3.07473, 7.376169, 17.06123], [4.304531, 2.056796, 17.678115], [3.07473, 4.130511, 18.196071], [4.304531, 6.160526, 18.795124], [0.61513, 0.817953, 0.330651], [1.84493, 2.90076, 0.886568], [0.61513, 4.936989, 1.479484], [1.84493, 6.967003, 2.078536], [0.61513, 1.661918, 2.596492], [1.84493, 3.721346, 3.213377], [0.61513, 5.721965, 3.854824], [1.84493, 0.459728, 4.356119], [1.84493, 6.948386, 13.884813], [3.07473, 1.686149, 13.383518], [1.84493, 3.686769, 12.742072], [3.07473, 5.746197, 12.125187], [1.84493, 0.441111, 11.607231], [3.07473, 2.471125, 11.008178], [1.84493, 4.507354, 10.415262], [3.07473, 6.590161, 9.859345], [1.84493, 1.247589, 9.266429], [3.07473, 3.277603, 8.667377], [1.84493, 5.351318, 8.149421], [3.07473, 0.031945, 7.532536], [1.84493, 2.032565, 6.891089], [3.07473, 4.149129, 6.389794], [1.84493, 6.140448, 5.899784], [3.07473, 2.451047, 4.846129], [5.534331, 4.957067, 14.374823], [6.764131, 1.267666, 15.428479], [5.534331, 3.258985, 15.918489], [6.764131, 5.375549, 16.419784], [5.534331, 7.376169, 17.06123], [6.764131, 2.056796, 17.678115], [5.534331, 4.130511, 18.196071], [6.764131, 6.160526, 18.795124], [3.07473, 0.817953, 0.330651], [4.304531, 2.90076, 0.886568], [3.07473, 4.936989, 1.479484], [4.304531, 6.967003, 2.078536], [3.07473, 1.661918, 2.596492], [4.304531, 3.721346, 3.213377], [3.07473, 5.721965, 3.854824], [4.304531, 0.459728, 4.356119], [4.304531, 6.948386, 13.884813], [5.534331, 1.686149, 13.383518], [4.304531, 3.686769, 12.742072], [5.534331, 5.746197, 12.125187], [4.304531, 0.441111, 11.607231], [5.534331, 2.471125, 11.008178], [4.304531, 4.507354, 10.415262], [5.534331, 6.590161, 9.859345], [4.304531, 1.247589, 9.266429], [5.534331, 3.277603, 8.667377], [4.304531, 5.351318, 8.149421], [5.534331, 0.031945, 7.532536], [4.304531, 2.032565, 6.891089], [5.534331, 4.149129, 6.389794], [4.304531, 6.140448, 5.899784], [5.534331, 2.451047, 4.846129], [0.61513, 4.957067, 14.374823], [1.84493, 1.267666, 15.428479], [0.61513, 3.258985, 15.918489], [1.84493, 5.375549, 16.419784], [0.61513, 7.376169, 17.06123], [1.84493, 2.056796, 17.678115], [0.61513, 4.130511, 18.196071], [1.84493, 6.160526, 18.795124], [5.534331, 0.817953, 0.330651], [6.764131, 2.90076, 0.886568], [5.534331, 4.936989, 1.479484], [6.764131, 6.967003, 2.078536], [5.534331, 1.661918, 2.596492], [6.764131, 3.721346, 3.213377], [5.534331, 5.721965, 3.854824], [6.764131, 0.459728, 4.356119], [6.764131, 6.948386, 13.884813], [0.61513, 1.686149, 13.383518], [6.764131, 3.686769, 12.742072], [0.61513, 5.746197, 12.125187], [6.764131, 0.441111, 11.607231], [0.61513, 2.471125, 11.008178], [6.764131, 4.507354, 10.415262], [0.61513, 6.590161, 9.859345], [6.764131, 1.247589, 9.266429], [0.61513, 3.277603, 8.667377], [6.764131, 5.351318, 8.149421], [0.61513, 0.031945, 7.532536], [6.764131, 2.032565, 6.891089], [0.61513, 4.149129, 6.389794], [6.764131, 6.140448, 5.899784], [0.61513, 2.451047, 4.846129]]}}, {"cell": "Σ9(221) tilt boundary with one La", "site": "in place of one Ni, 0.5 Å from site 2, with like sites only 2.46 Å apart, 6 neighbours at 2.40–2.68 Å and the next at 2.86", "energy_from_the_grain_eV": -2.028, "dft_version": "0.2.0", "k_mesh": [5, 5, 2], "energy_eV": -561557.6349645484, "stress_GPa": [[-1.2157, -0.0, -0.0], [-0.0, -3.0944, 0.1543], [-0.0, 0.1543, -4.2828]], "total_site_moment_bohr_magnetons": 72.9, "start_made_by": "relaxation in the learned potential PET-OMat", "start_angstrom": {"symbols": ["Ni", "Ni", "Ni", "Ni", "Ni", "Ni", "Ni", "Ni", "Ni", "Ni", "Ni", "Ni", "Ni", "Ni", "Ni", "Ni", "Ni", "Ni", "Ni", "Ni", "Ni", "Ni", "Ni", "Ni", "Ni", "Ni", "Ni", "Ni", "Ni", "Ni", "Ni", "Ni", "Ni", "Ni", "Ni", "Ni", "Ni", "Ni", "Ni", "Ni", "Ni", "Ni", "Ni", "Ni", "Ni", "Ni", "Ni", "Ni", "Ni", "Ni", "Ni", "Ni", "Ni", "Ni", "Ni", "Ni", "Ni", "Ni", "Ni", "Ni", "Ni", "Ni", "Ni", "Ni", "Ni", "Ni", "La", "Ni", "Ni", "Ni", "Ni", "Ni", "Ni", "Ni", "Ni", "Ni", "Ni", "Ni", "Ni", "Ni", "Ni", "Ni", "Ni", "Ni", "Ni", "Ni", "Ni", "Ni", "Ni", "Ni", "Ni", "Ni", "Ni", "Ni", "Ni", "Ni"], "cell": [[7.378801, 0.0, 0.0], [0.0, 7.378801, 0.0], [0.0, 0.0, 19.057389]], "positions": [[3.069461, 5.002633, 14.393869], [4.305475, 1.172957, 15.510039], [3.150083, 3.217385, 15.955441], [4.305475, 5.372067, 16.460409], [3.114959, 7.356886, 17.234663], [4.305475, 2.038617, 17.757344], [3.061711, 4.11208, 18.215998], [4.305475, 6.103922, 18.892724], [0.616074, 0.809566, 0.399001], [1.844689, 2.894376, 0.923845], [0.616074, 4.916452, 1.552256], [1.843662, 6.950234, 2.136548], [0.616074, 1.656285, 2.630939], [1.84665, 3.702396, 3.261605], [0.616074, 5.69948, 3.894401], [1.845582, 0.455795, 4.379374], [1.917462, 7.018318, 13.63833], [3.070898, 1.773466, 13.449588], [1.836267, 3.760421, 12.707904], [3.095077, 5.751518, 12.065368], [1.868067, 0.484746, 11.479592], [3.075109, 2.51947, 11.012942], [1.848693, 4.539302, 10.363914], [3.085981, 6.614796, 9.816699], [1.849379, 1.291338, 9.2229], [3.076901, 3.306084, 8.648239], [1.84906, 5.372846, 8.117403], [3.07952, 0.063254, 7.516679], [1.846909, 2.064758, 6.892084], [3.076733, 4.164425, 6.362256], [1.849145, 6.154838, 5.906916], [3.079013, 2.428488, 4.874167], [5.541488, 5.002633, 14.393869], [6.679171, 0.893334, 15.47618], [5.460866, 3.217385, 15.955441], [6.734974, 5.462473, 16.480971], [5.49599, 7.356886, 17.234663], [6.744482, 2.01869, 17.742141], [5.549238, 4.11208, 18.215998], [6.76618, 6.126519, 18.887486], [3.082692, 0.794592, 0.424465], [4.305475, 2.898763, 0.932542], [3.072071, 4.909678, 1.540607], [4.305475, 6.944608, 2.139774], [3.075893, 1.657938, 2.639052], [4.305475, 3.706823, 3.26204], [3.076048, 5.701493, 3.892688], [4.305475, 0.45187, 4.383413], [4.305475, 6.99034, 13.842008], [5.540052, 1.773466, 13.449588], [4.305475, 3.734119, 12.749191], [5.515872, 5.751518, 12.065368], [4.305475, 0.488158, 11.608353], [5.53584, 2.51947, 11.012942], [4.305475, 4.522137, 10.380233], [5.524968, 6.614796, 9.816699], [4.305475, 1.286309, 9.273902], [5.534048, 3.306084, 8.648239], [4.305475, 5.365945, 8.127291], [5.53143, 0.063254, 7.516679], [4.305475, 2.060454, 6.908427], [5.534216, 4.164425, 6.362256], [4.305475, 6.15123, 5.912425], [5.531936, 2.428488, 4.874167], [0.616074, 5.3068, 14.360231], [1.931778, 0.893334, 15.47618], [0.616074, 3.137653, 15.428864], [1.875975, 5.462473, 16.480971], [0.616074, 7.371818, 17.208631], [1.866467, 2.01869, 17.742141], [0.616074, 4.121839, 18.234101], [1.84477, 6.126519, 18.887486], [5.528257, 0.794592, 0.424465], [6.76626, 2.894376, 0.923845], [5.538878, 4.909678, 1.540607], [6.767288, 6.950234, 2.136548], [5.535056, 1.657938, 2.639052], [6.764299, 3.702396, 3.261605], [5.534901, 5.701493, 3.892688], [6.765367, 0.455795, 4.379374], [6.693487, 7.018318, 13.63833], [0.616074, 1.608402, 13.20651], [6.774682, 3.760421, 12.707904], [0.616074, 5.78982, 12.015821], [6.742882, 0.484746, 11.479592], [0.616074, 2.52535, 10.954985], [6.762256, 4.539302, 10.363914], [0.616074, 6.623839, 9.782641], [6.76157, 1.291338, 9.2229], [0.616074, 3.314551, 8.633412], [6.761889, 5.372846, 8.117403], [0.616074, 0.067111, 7.496022], [6.76404, 2.064758, 6.892084], [0.616074, 4.169226, 6.351343], [6.761804, 6.154838, 5.906916], [0.616074, 2.427906, 4.868678]]}, "relaxed_by_dft_angstrom": {"symbols": ["Ni", "Ni", "Ni", "Ni", "Ni", "Ni", "Ni", "Ni", "Ni", "Ni", "Ni", "Ni", "Ni", "Ni", "Ni", "Ni", "Ni", "Ni", "Ni", "Ni", "Ni", "Ni", "Ni", "Ni", "Ni", "Ni", "Ni", "Ni", "Ni", "Ni", "Ni", "Ni", "Ni", "Ni", "Ni", "Ni", "Ni", "Ni", "Ni", "Ni", "Ni", "Ni", "Ni", "Ni", "Ni", "Ni", "Ni", "Ni", "Ni", "Ni", "Ni", "Ni", "Ni", "Ni", "Ni", "Ni", "Ni", "Ni", "Ni", "Ni", "Ni", "Ni", "Ni", "Ni", "Ni", "Ni", "La", "Ni", "Ni", "Ni", "Ni", "Ni", "Ni", "Ni", "Ni", "Ni", "Ni", "Ni", "Ni", "Ni", "Ni", "Ni", "Ni", "Ni", "Ni", "Ni", "Ni", "Ni", "Ni", "Ni", "Ni", "Ni", "Ni", "Ni", "Ni", "Ni"], "cell": [[7.378801, 0.0, 0.0], [0.0, 7.378801, 0.0], [0.0, 0.0, 19.057389]], "positions": [[3.07129, 4.997417, 14.394745], [4.305475, 1.203701, 15.498112], [3.152983, 3.23312, 15.985699], [4.305475, 5.37164, 16.469944], [3.116907, 7.365544, 17.219988], [4.305475, 2.042069, 17.763843], [3.061598, 4.1178, 18.236302], [4.305475, 6.115475, 18.888002], [0.616074, 0.805622, 0.391493], [1.842303, 2.890763, 0.929119], [0.616074, 4.923407, 1.552512], [1.843432, 6.95071, 2.137727], [0.616074, 1.649464, 2.630902], [1.845829, 3.700218, 3.258313], [0.616074, 5.697535, 3.893701], [1.845278, 0.456644, 4.385349], [1.909091, 7.009842, 13.658247], [3.075852, 1.757248, 13.421885], [1.84493, 3.755428, 12.6988], [3.09424, 5.754593, 12.067463], [1.870041, 0.481634, 11.487156], [3.075718, 2.515889, 11.005856], [1.846617, 4.538251, 10.362362], [3.085211, 6.614737, 9.815024], [1.850256, 1.288131, 9.22085], [3.076914, 3.305139, 8.645227], [1.847929, 5.375201, 8.118736], [3.079466, 0.062386, 7.51319], [1.846707, 2.064773, 6.890351], [3.076405, 4.165804, 6.363765], [1.848756, 6.15224, 5.905465], [3.07782, 2.432093, 4.872727], [5.539659, 4.997417, 14.394745], [6.670877, 0.906807, 15.468104], [5.457967, 3.23312, 15.985699], [6.733668, 5.461111, 16.484568], [5.494042, 7.365544, 17.219988], [6.745953, 2.025443, 17.749707], [5.549352, 4.1178, 18.236302], [6.763626, 6.133078, 18.88218], [3.084105, 0.792755, 0.423238], [4.305475, 2.895823, 0.93994], [3.071714, 4.912949, 1.542198], [4.305475, 6.943957, 2.14239], [3.075167, 1.652443, 2.641879], [4.305475, 3.705363, 3.259256], [3.076045, 5.698622, 3.894166], [4.305475, 0.454086, 4.391888], [4.305475, 6.990446, 13.84887], [5.535097, 1.757248, 13.421885], [4.305475, 3.733455, 12.745569], [5.516709, 5.754593, 12.067463], [4.305475, 0.480635, 11.595641], [5.535232, 2.515889, 11.005856], [4.305475, 4.523517, 10.378726], [5.525738, 6.614737, 9.815024], [4.305475, 1.284486, 9.263917], [5.534035, 3.305139, 8.645227], [4.305475, 5.366121, 8.125836], [5.531483, 0.062386, 7.51319], [4.305475, 2.060239, 6.903389], [5.534544, 4.165804, 6.363765], [4.305475, 6.14905, 5.910806], [5.53313, 2.432093, 4.872727], [0.616074, 5.286958, 14.356302], [1.940072, 0.906807, 15.468104], [0.616074, 3.131523, 15.40403], [1.877281, 5.461111, 16.484568], [0.616074, 7.36884, 17.191098], [1.864996, 2.025443, 17.749707], [0.616074, 4.131522, 18.243737], [1.847323, 6.133078, 18.88218], [5.526844, 0.792755, 0.423238], [6.768647, 2.890763, 0.929119], [5.539236, 4.912949, 1.542198], [6.767518, 6.95071, 2.137727], [5.535782, 1.652443, 2.641879], [6.76512, 3.700218, 3.258313], [5.534904, 5.698622, 3.894166], [6.765671, 0.456644, 4.385349], [6.701859, 7.009842, 13.658247], [0.616074, 1.602618, 13.207185], [6.766019, 3.755428, 12.6988], [0.616074, 5.78768, 12.018185], [6.740908, 0.481634, 11.487156], [0.616074, 2.516987, 10.95738], [6.764332, 4.538251, 10.362362], [0.616074, 6.6249, 9.789956], [6.760694, 1.288131, 9.22085], [0.616074, 3.311629, 8.634804], [6.76302, 5.375201, 8.118736], [0.616074, 0.065929, 7.496803], [6.764242, 2.064773, 6.890351], [0.616074, 4.169513, 6.355429], [6.762193, 6.15224, 5.905465], [0.616074, 2.431739, 4.86736]]}}, {"cell": "clean Σ5(100) twist boundary", "dft_version": "0.2.0", "k_mesh": [4, 4, 2], "energy_eV": -584519.1276178955, "stress_GPa": [[1.8382, 0.0, -0.0], [0.0, 1.8382, -0.0], [-0.0, -0.0, 0.2944]], "total_site_moment_bohr_magnetons": 81.76, "start_made_by": "relaxation in the learned potential PET-OMat", "start_angstrom": {"symbols": ["Ni", "Ni", "Ni", "Ni", "Ni", "Ni", "Ni", "Ni", "Ni", "Ni", "Ni", "Ni", "Ni", "Ni", "Ni", "Ni", "Ni", "Ni", "Ni", "Ni", "Ni", "Ni", "Ni", "Ni", "Ni", "Ni", "Ni", "Ni", "Ni", "Ni", "Ni", "Ni", "Ni", "Ni", "Ni", "Ni", "Ni", "Ni", "Ni", "Ni", "Ni", "Ni", "Ni", "Ni", "Ni", "Ni", "Ni", "Ni", "Ni", "Ni", "Ni", "Ni", "Ni", "Ni", "Ni", "Ni", "Ni", "Ni", "Ni", "Ni", "Ni", "Ni", "Ni", "Ni", "Ni", "Ni", "Ni", "Ni", "Ni", "Ni", "Ni", "Ni", "Ni", "Ni", "Ni", "Ni", "Ni", "Ni", "Ni", "Ni", "Ni", "Ni", "Ni", "Ni", "Ni", "Ni", "Ni", "Ni", "Ni", "Ni", "Ni", "Ni", "Ni", "Ni", "Ni", "Ni", "Ni", "Ni", "Ni", "Ni"], "cell": [[7.378801, -2.4596, 0.0], [2.4596, 7.378801, 0.0], [0.0, 0.0, 17.910358]], "positions": [[7.440753, 2.481685, 14.490384], [2.401467, 2.464454, 14.490384], [2.470125, 4.872627, 14.490384], [4.92111, 2.47307, 14.270208], [7.372094, 0.073512, 14.490384], [8.627154, 3.716359, 16.165516], [3.704799, 3.686226, 16.165516], [6.13742, 1.259913, 16.165516], [1.215066, 1.22978, 16.165516], [8.61051, 1.243269, 16.227133], [7.38071, -2.446131, 0.010575], [7.368825, 0.003515, 0.010575], [7.370756, 2.484954, 0.010575], [2.471463, 2.461185, 0.010575], [2.473394, 4.942624, 0.010575], [1.215066, 1.22978, 1.765991], [8.61051, 1.243269, 1.704374], [8.627154, 3.716359, 1.765991], [3.704799, 3.686226, 1.765991], [6.13742, 1.259913, 1.765991], [2.401467, 2.464454, 3.441123], [2.470125, 4.872627, 3.441123], [7.38071, -2.446131, 3.661299], [7.372094, 0.073512, 3.441123], [7.440753, 2.481685, 3.441123], [2.750388, 5.713415, 12.396301], [7.091832, -0.767276, 12.396301], [6.599965, 2.761948, 12.396301], [8.61051, 1.243269, 12.616478], [3.242254, 2.184191, 12.396301], [6.909568, 1.00253, 10.72117], [1.472448, 2.001927, 10.72117], [8.369771, 2.944212, 10.72117], [2.932652, 3.943609, 10.72117], [7.38071, -2.446131, 10.659552], [8.61051, 1.243269, 8.965753], [3.184296, 2.223574, 8.965753], [2.711005, 5.655456, 8.965753], [7.131214, -0.709317, 8.965753], [6.657924, 2.722565, 8.965753], [2.932652, 3.943609, 7.210337], [4.92111, 2.47307, 7.271954], [6.909568, 1.00253, 7.210337], [1.472448, 2.001927, 7.210337], [8.369771, 2.944212, 7.210337], [7.091832, -0.767276, 5.535205], [6.599965, 2.761948, 5.535205], [8.61051, 1.243269, 5.315029], [3.242254, 2.184191, 5.535205], [2.750388, 5.713415, 5.535205], [2.521552, 0.022085, 14.490384], [7.320667, 4.924054, 14.490384], [4.929725, -0.046574, 14.490384], [7.38071, -2.446131, 14.270208], [4.912494, 4.992713, 14.490384], [3.707953, 1.256759, 16.165516], [6.164399, -1.232974, 16.165516], [3.67782, 6.179113, 16.165516], [6.134266, 3.68938, 16.165516], [3.69131, -1.216331, 16.227133], [4.92111, 2.47307, 0.010575], [4.909225, 4.922716, 0.010575], [2.451556, 0.025354, 0.010575], [7.390664, 4.920785, 0.010575], [4.932995, 0.023423, 0.010575], [6.134266, 3.68938, 1.765991], [3.69131, -1.216331, 1.704374], [3.707953, 1.256759, 1.765991], [6.164399, -1.232974, 1.765991], [3.67782, 6.179113, 1.765991], [7.320667, 4.924054, 3.441123], [4.929725, -0.046574, 3.441123], [4.92111, 2.47307, 3.661299], [4.912494, 4.992713, 3.441123], [2.521552, 0.022085, 3.441123], [5.209988, 0.794214, 12.396301], [4.632232, 4.151925, 12.396301], [1.680764, 0.302347, 12.396301], [3.69131, -1.216331, 12.616478], [8.161455, 4.643792, 12.396301], [4.449968, 5.921731, 10.72117], [6.391649, 4.461528, 10.72117], [3.450571, 0.484611, 10.72117], [5.392252, -0.975592, 10.72117], [4.92111, 2.47307, 10.659552], [3.69131, -1.216331, 8.965753], [8.103496, 4.683174, 8.965753], [5.170605, 0.736255, 8.965753], [4.671614, 4.209884, 8.965753], [1.738723, 0.262965, 8.965753], [5.392252, -0.975592, 7.210337], [7.38071, -2.446131, 7.271954], [4.449968, 5.921731, 7.210337], [6.391649, 4.461528, 7.210337], [3.450571, 0.484611, 7.210337], [4.632232, 4.151925, 5.535205], [1.680764, 0.302347, 5.535205], [3.69131, -1.216331, 5.315029], [8.161455, 4.643792, 5.535205], [5.209988, 0.794214, 5.535205]]}, "relaxed_by_dft_angstrom": {"symbols": ["Ni", "Ni", "Ni", "Ni", "Ni", "Ni", "Ni", "Ni", "Ni", "Ni", "Ni", "Ni", "Ni", "Ni", "Ni", "Ni", "Ni", "Ni", "Ni", "Ni", "Ni", "Ni", "Ni", "Ni", "Ni", "Ni", "Ni", "Ni", "Ni", "Ni", "Ni", "Ni", "Ni", "Ni", "Ni", "Ni", "Ni", "Ni", "Ni", "Ni", "Ni", "Ni", "Ni", "Ni", "Ni", "Ni", "Ni", "Ni", "Ni", "Ni", "Ni", "Ni", "Ni", "Ni", "Ni", "Ni", "Ni", "Ni", "Ni", "Ni", "Ni", "Ni", "Ni", "Ni", "Ni", "Ni", "Ni", "Ni", "Ni", "Ni", "Ni", "Ni", "Ni", "Ni", "Ni", "Ni", "Ni", "Ni", "Ni", "Ni", "Ni", "Ni", "Ni", "Ni", "Ni", "Ni", "Ni", "Ni", "Ni", "Ni", "Ni", "Ni", "Ni", "Ni", "Ni", "Ni", "Ni", "Ni", "Ni", "Ni"], "cell": [[7.378801, -2.4596, 0.0], [2.4596, 7.378801, 0.0], [0.0, 0.0, 17.910358]], "positions": [[7.438631, 2.476388, 14.48722], [2.403589, 2.469751, 14.48722], [2.464828, 4.874749, 14.48722], [4.92111, 2.47307, 14.270593], [7.377391, 0.07139, 14.48722], [8.626785, 3.713868, 16.164908], [3.702307, 3.686595, 16.164908], [6.139912, 1.259544, 16.164908], [1.215434, 1.232271, 16.164908], [8.61051, 1.24327, 16.226609], [7.38071, -2.446131, 0.010574], [7.368129, 0.004478, 0.010574], [7.371718, 2.485651, 0.010574], [2.470501, 2.460488, 0.010574], [2.474091, 4.941661, 0.010574], [1.215434, 1.232271, 1.766598], [8.61051, 1.24327, 1.704898], [8.626785, 3.713868, 1.766598], [3.702307, 3.686595, 1.766598], [6.139912, 1.259544, 1.766598], [2.403589, 2.469751, 3.444287], [2.464828, 4.874749, 3.444287], [7.38071, -2.446131, 3.660914], [7.377391, 0.07139, 3.444287], [7.438631, 2.476388, 3.444287], [2.744877, 5.714895, 12.399466], [7.097343, -0.768756, 12.399466], [6.598485, 2.756437, 12.399466], [8.61051, 1.24327, 12.616093], [3.243735, 2.189702, 12.399466], [6.907353, 1.003731, 10.721777], [1.471248, 1.999712, 10.721777], [8.370971, 2.946427, 10.721777], [2.934866, 3.942408, 10.721777], [7.38071, -2.446131, 10.660077], [8.61051, 1.24327, 8.965753], [3.184647, 2.222439, 8.965753], [2.71214, 5.655807, 8.965753], [7.13008, -0.709668, 8.965753], [6.657572, 2.7237, 8.965753], [2.934866, 3.942408, 7.209729], [4.92111, 2.47307, 7.27143], [6.907353, 1.003731, 7.209729], [1.471248, 1.999712, 7.209729], [8.370971, 2.946427, 7.209729], [7.097343, -0.768756, 5.532041], [6.598485, 2.756437, 5.532041], [8.61051, 1.24327, 5.315414], [3.243735, 2.189702, 5.532041], [2.744877, 5.714895, 5.532041], [2.51943, 0.016788, 14.48722], [7.322789, 4.929351, 14.48722], [4.924429, -0.044452, 14.48722], [7.38071, -2.446131, 14.270593], [4.917791, 4.990591, 14.48722], [3.707585, 1.254267, 16.164908], [6.161908, -1.232606, 16.164908], [3.680312, 6.178745, 16.164908], [6.134635, 3.691872, 16.164908], [3.69131, -1.216331, 16.226609], [4.92111, 2.47307, 0.010574], [4.908528, 4.923678, 0.010574], [2.452518, 0.026051, 0.010574], [7.389702, 4.920088, 0.010574], [4.933691, 0.022461, 0.010574], [6.134635, 3.691872, 1.766598], [3.69131, -1.216331, 1.704898], [3.707585, 1.254267, 1.766598], [6.161908, -1.232606, 1.766598], [3.680312, 6.178745, 1.766598], [7.322789, 4.929351, 3.444287], [4.924429, -0.044452, 3.444287], [4.92111, 2.47307, 3.660914], [4.917791, 4.990591, 3.444287], [2.51943, 0.016788, 3.444287], [5.204477, 0.795695, 12.399466], [4.637742, 4.150444, 12.399466], [1.679284, 0.296837, 12.399466], [3.69131, -1.216331, 12.616093], [8.162935, 4.649302, 12.399466], [4.447753, 5.922931, 10.721777], [6.390448, 4.459313, 10.721777], [3.451771, 0.486826, 10.721777], [5.394467, -0.976792, 10.721777], [4.92111, 2.47307, 10.660077], [3.69131, -1.216331, 8.965753], [8.103848, 4.68204, 8.965753], [5.17174, 0.736607, 8.965753], [4.670479, 4.209532, 8.965753], [1.738372, 0.264099, 8.965753], [5.394467, -0.976792, 7.209729], [7.38071, -2.446131, 7.27143], [4.447753, 5.922931, 7.209729], [6.390448, 4.459313, 7.209729], [3.451771, 0.486826, 7.209729], [4.637742, 4.150444, 5.532041], [1.679284, 0.296837, 5.532041], [3.69131, -1.216331, 5.315414], [8.162935, 4.649302, 5.532041], [5.204477, 0.795695, 5.532041]]}}, {"cell": "Σ5(100) twist boundary with one La", "site": "in place of one Ni, 0.3 Å from site 1, with like sites only 2.27 Å apart, 11 neighbours at 2.33–2.95 Å and the next at 3.20", "energy_from_the_grain_eV": -2.002, "dft_version": "0.2.0", "k_mesh": [4, 4, 2], "energy_eV": -584938.2609099072, "stress_GPa": [[-0.7082, -0.0053, -0.0551], [-0.0053, -1.4255, -0.3419], [-0.0551, -0.3419, -3.0248]], "total_site_moment_bohr_magnetons": 77.73, "start_made_by": "relaxation in the learned potential PET-OMat", "start_angstrom": {"symbols": ["Ni", "Ni", "Ni", "Ni", "Ni", "Ni", "Ni", "Ni", "Ni", "Ni", "Ni", "Ni", "Ni", "Ni", "Ni", "Ni", "Ni", "Ni", "Ni", "Ni", "Ni", "Ni", "Ni", "Ni", "Ni", "Ni", "La", "Ni", "Ni", "Ni", "Ni", "Ni", "Ni", "Ni", "Ni", "Ni", "Ni", "Ni", "Ni", "Ni", "Ni", "Ni", "Ni", "Ni", "Ni", "Ni", "Ni", "Ni", "Ni", "Ni", "Ni", "Ni", "Ni", "Ni", "Ni", "Ni", "Ni", "Ni", "Ni", "Ni", "Ni", "Ni", "Ni", "Ni", "Ni", "Ni", "Ni", "Ni", "Ni", "Ni", "Ni", "Ni", "Ni", "Ni", "Ni", "Ni", "Ni", "Ni", "Ni", "Ni", "Ni", "Ni", "Ni", "Ni", "Ni", "Ni", "Ni", "Ni", "Ni", "Ni", "Ni", "Ni", "Ni", "Ni", "Ni", "Ni", "Ni", "Ni", "Ni", "Ni"], "cell": [[7.378801, -2.4596, 0.0], [2.4596, 7.378801, 0.0], [0.0, 0.0, 17.910358]], "positions": [[7.451319, 2.665578, 14.473061], [2.455589, 2.54754, 14.540393], [2.485824, 4.890946, 14.537518], [4.925726, 2.525635, 14.30364], [7.467226, 0.307997, 14.727316], [8.647886, 3.790125, 16.243768], [3.753588, 3.762129, 16.213148], [6.139612, 1.416611, 16.246], [1.269659, 1.28387, 16.200162], [8.686514, 1.378273, 16.334973], [7.423162, -2.358876, 0.039133], [7.401215, 0.091621, 0.02292], [7.39315, 2.587767, 0.058149], [2.50098, 2.538881, 0.05485], [2.524504, 5.032039, 0.073122], [1.244298, 1.313629, 1.791778], [8.627569, 1.326664, 1.720282], [8.65883, 3.802035, 1.779772], [3.739526, 3.767941, 1.79222], [6.17483, 1.339962, 1.786912], [2.434888, 2.568212, 3.429901], [2.487798, 4.947457, 3.4292], [7.402619, -2.403063, 3.654616], [7.399676, 0.141877, 3.460832], [7.479688, 2.572975, 3.472923], [2.864394, 5.704803, 12.416735], [7.046942, -0.803275, 12.708718], [6.468312, 2.512056, 12.378621], [8.683071, 1.454349, 12.641982], [3.069038, 2.233029, 12.376477], [6.818784, 0.947002, 10.622461], [1.466441, 1.937067, 10.617865], [8.340363, 2.846619, 10.651318], [2.910709, 3.908849, 10.67808], [7.356881, -2.575018, 10.626534], [8.571443, 1.164656, 8.918596], [3.159164, 2.168736, 8.88731], [2.686782, 5.56603, 8.908368], [7.087659, -0.801827, 8.954464], [6.61137, 2.6671, 8.909403], [2.901682, 3.869328, 7.167699], [4.88295, 2.406121, 7.230669], [6.881134, 0.923949, 7.18938], [1.429969, 1.926856, 7.173424], [8.337688, 2.874881, 7.187325], [7.060641, -0.825038, 5.495561], [6.56489, 2.664538, 5.533033], [8.600551, 1.208883, 5.308036], [3.20733, 2.097007, 5.495619], [2.714953, 5.657754, 5.536132], [2.566001, 0.106032, 14.469101], [7.378841, 5.076632, 14.556094], [4.943054, 0.098323, 14.572041], [7.462842, -2.602656, 14.444238], [4.932893, 5.0579, 14.467238], [3.717021, 1.344359, 16.22323], [6.204741, -1.140933, 16.203708], [3.746649, 6.214926, 16.233528], [6.159714, 3.808072, 16.196601], [3.711492, -1.119023, 16.253928], [4.94832, 2.573508, 0.05964], [4.953208, 5.009277, 0.056604], [2.485932, 0.104068, 0.052556], [7.416905, 5.01649, 0.040371], [4.962458, 0.110844, 0.036867], [6.165644, 3.773974, 1.802692], [3.71737, -1.129665, 1.729861], [3.739467, 1.333634, 1.781496], [6.199771, -1.14803, 1.770486], [3.720506, 6.268463, 1.800681], [7.360668, 5.027779, 3.428783], [4.958304, 0.022709, 3.431392], [4.941335, 2.506296, 3.658278], [4.940617, 5.065474, 3.467784], [2.566729, 0.119965, 3.481216], [4.861172, 0.786298, 12.366331], [4.640221, 4.066551, 12.393257], [1.877734, 0.121339, 12.302024], [3.770835, -1.382267, 12.605752], [8.080765, 4.232413, 12.5266], [4.467848, 5.812575, 10.649176], [6.383417, 4.323658, 10.714113], [3.411835, 0.430814, 10.578084], [5.312188, -1.084332, 10.654516], [4.840241, 2.410907, 10.603351], [3.654045, -1.318104, 8.900981], [8.073927, 4.597427, 8.935366], [5.13629, 0.659462, 8.903554], [4.645531, 4.13013, 8.916255], [1.688922, 0.183659, 8.912447], [5.369753, -1.05689, 7.176591], [7.332207, -2.512316, 7.239923], [4.420184, 5.847377, 7.179575], [6.364894, 4.386999, 7.163501], [3.416026, 0.41159, 7.187452], [4.60384, 4.090943, 5.494918], [1.637958, 0.2126, 5.534269], [3.684058, -1.250078, 5.311793], [8.132328, 4.556505, 5.489132], [5.173208, 0.733867, 5.539983]]}, "relaxed_by_dft_angstrom": {"symbols": ["Ni", "Ni", "Ni", "Ni", "Ni", "Ni", "Ni", "Ni", "Ni", "Ni", "Ni", "Ni", "Ni", "Ni", "Ni", "Ni", "Ni", "Ni", "Ni", "Ni", "Ni", "Ni", "Ni", "Ni", "Ni", "Ni", "La", "Ni", "Ni", "Ni", "Ni", "Ni", "Ni", "Ni", "Ni", "Ni", "Ni", "Ni", "Ni", "Ni", "Ni", "Ni", "Ni", "Ni", "Ni", "Ni", "Ni", "Ni", "Ni", "Ni", "Ni", "Ni", "Ni", "Ni", "Ni", "Ni", "Ni", "Ni", "Ni", "Ni", "Ni", "Ni", "Ni", "Ni", "Ni", "Ni", "Ni", "Ni", "Ni", "Ni", "Ni", "Ni", "Ni", "Ni", "Ni", "Ni", "Ni", "Ni", "Ni", "Ni", "Ni", "Ni", "Ni", "Ni", "Ni", "Ni", "Ni", "Ni", "Ni", "Ni", "Ni", "Ni", "Ni", "Ni", "Ni", "Ni", "Ni", "Ni", "Ni", "Ni"], "cell": [[7.378801, -2.4596, 0.0], [2.4596, 7.378801, 0.0], [0.0, 0.0, 17.910358]], "positions": [[7.450214, 2.656901, 14.470966], [2.44506, 2.566995, 14.544934], [2.489856, 4.915437, 14.540191], [4.921675, 2.53011, 14.295428], [7.447094, 0.285985, 14.742744], [8.64895, 3.792206, 16.246298], [3.752377, 3.767894, 16.212852], [6.132772, 1.418871, 16.243095], [1.27664, 1.286909, 16.209803], [8.681544, 1.381908, 16.326542], [7.4265, -2.354043, 0.042364], [7.403738, 0.096575, 0.027423], [7.391506, 2.586914, 0.055471], [2.501905, 2.546515, 0.053562], [2.524333, 5.037154, 0.067046], [1.249854, 1.319748, 1.790726], [8.62934, 1.33702, 1.719812], [8.661977, 3.806357, 1.778545], [3.742197, 3.775296, 1.789692], [6.176359, 1.34508, 1.789637], [2.438963, 2.581824, 3.427249], [2.492525, 4.955533, 3.426906], [7.405208, -2.397326, 3.651416], [7.40444, 0.145628, 3.460969], [7.484532, 2.583663, 3.475763], [2.865089, 5.706498, 12.410495], [7.059019, -0.796069, 12.720644], [6.466726, 2.518024, 12.373051], [8.693749, 1.456432, 12.651159], [3.072674, 2.218697, 12.383064], [6.823438, 0.945608, 10.611724], [1.474345, 1.933129, 10.613527], [8.338021, 2.843616, 10.654413], [2.911592, 3.904611, 10.678818], [7.354284, -2.579075, 10.621262], [8.571119, 1.157695, 8.917007], [3.161857, 2.163723, 8.884951], [2.682876, 5.558057, 8.907549], [7.09169, -0.802347, 8.947241], [6.611576, 2.664362, 8.906628], [2.899852, 3.860902, 7.165524], [4.881093, 2.39896, 7.227349], [6.883655, 0.920045, 7.18728], [1.431429, 1.91762, 7.170703], [8.336196, 2.869485, 7.189339], [7.058534, -0.831372, 5.490262], [6.562327, 2.655102, 5.53289], [8.598874, 1.201945, 5.308147], [3.203269, 2.081496, 5.488916], [2.70989, 5.649784, 5.538939], [2.562632, 0.119795, 14.471227], [7.383117, 5.066342, 14.563991], [4.94035, 0.095144, 14.575563], [7.449998, -2.587233, 14.455732], [4.937851, 5.066532, 14.463248], [3.718409, 1.351652, 16.220376], [6.194273, -1.142897, 16.226753], [3.750482, 6.220806, 16.230497], [6.157335, 3.807488, 16.19739], [3.710122, -1.114173, 16.255389], [4.948295, 2.579517, 0.058573], [4.954183, 5.014643, 0.05723], [2.488534, 0.107106, 0.05675], [7.41444, 5.014639, 0.042875], [4.962338, 0.11685, 0.040518], [6.168962, 3.777134, 1.80462], [3.717416, -1.122033, 1.732079], [3.743364, 1.342493, 1.781447], [6.20141, -1.144819, 1.768115], [3.721469, 6.272597, 1.803041], [7.363916, 5.037699, 3.428104], [4.964022, 0.029311, 3.428674], [4.943721, 2.511812, 3.655633], [4.943653, 5.072572, 3.469806], [2.573263, 0.134723, 3.487262], [4.871195, 0.784193, 12.364198], [4.631577, 4.065531, 12.395577], [1.88887, 0.106607, 12.294852], [3.779266, -1.393281, 12.611936], [8.07207, 4.23245, 12.524118], [4.461299, 5.812812, 10.645503], [6.379264, 4.325238, 10.707896], [3.4138, 0.421963, 10.578598], [5.315808, -1.086484, 10.650435], [4.839952, 2.400934, 10.603469], [3.650227, -1.322596, 8.90008], [8.073457, 4.597777, 8.935408], [5.135789, 0.6535, 8.901495], [4.644607, 4.123682, 8.915882], [1.687961, 0.179887, 8.911787], [5.367858, -1.059893, 7.173298], [7.32625, -2.518721, 7.240015], [4.414532, 5.839952, 7.180909], [6.362434, 4.382383, 7.163055], [3.414653, 0.402951, 7.187557], [4.59882, 4.084029, 5.488991], [1.631502, 0.198635, 5.535186], [3.681069, -1.256222, 5.313897], [8.126924, 4.546794, 5.486804], [5.173255, 0.725921, 5.541605]]}}, {"cell": "Σ5(100) twist boundary with one La", "site": "in place of one Ni, 0.1 Å from site 2, 12 neighbours at 2.64–2.75 Å and the next at 3.37", "energy_from_the_grain_eV": -1.834, "dft_version": "0.2.0", "k_mesh": [4, 4, 2], "energy_eV": -584938.0998971175, "stress_GPa": [[-1.0522, -0.0, -0.0], [-0.0, -1.0522, 0.0], [-0.0, 0.0, -2.9216]], "total_site_moment_bohr_magnetons": 77.71, "start_made_by": "relaxation in the learned potential PET-OMat", "start_angstrom": {"symbols": ["Ni", "Ni", "Ni", "La", "Ni", "Ni", "Ni", "Ni", "Ni", "Ni", "Ni", "Ni", "Ni", "Ni", "Ni", "Ni", "Ni", "Ni", "Ni", "Ni", "Ni", "Ni", "Ni", "Ni", "Ni", "Ni", "Ni", "Ni", "Ni", "Ni", "Ni", "Ni", "Ni", "Ni", "Ni", "Ni", "Ni", "Ni", "Ni", "Ni", "Ni", "Ni", "Ni", "Ni", "Ni", "Ni", "Ni", "Ni", "Ni", "Ni", "Ni", "Ni", "Ni", "Ni", "Ni", "Ni", "Ni", "Ni", "Ni", "Ni", "Ni", "Ni", "Ni", "Ni", "Ni", "Ni", "Ni", "Ni", "Ni", "Ni", "Ni", "Ni", "Ni", "Ni", "Ni", "Ni", "Ni", "Ni", "Ni", "Ni", "Ni", "Ni", "Ni", "Ni", "Ni", "Ni", "Ni", "Ni", "Ni", "Ni", "Ni", "Ni", "Ni", "Ni", "Ni", "Ni", "Ni", "Ni", "Ni", "Ni"], "cell": [[7.378801, -2.4596, 0.0], [2.4596, 7.378801, 0.0], [0.0, 0.0, 17.910358]], "positions": [[7.634184, 2.457419, 14.468243], [2.209469, 2.495657, 14.468243], [2.579147, 4.868748, 14.493512], [4.921827, 2.476538, 14.205391], [7.264505, 0.084328, 14.493512], [8.657851, 3.705116, 16.211486], [3.672608, 3.742382, 16.285502], [6.171046, 1.210694, 16.285502], [1.185801, 1.24796, 16.211486], [8.611227, 1.246738, 16.28196], [7.381427, -2.442662, 0.061304], [7.380375, -0.014193, 0.078387], [7.384845, 2.486643, 0.068637], [2.458809, 2.466433, 0.068637], [2.46328, 4.967269, 0.078387], [1.215243, 1.232993, 1.813603], [8.611227, 1.246738, 1.746257], [8.62841, 3.720083, 1.813603], [3.704389, 3.687975, 1.799426], [6.139264, 1.265101, 1.799426], [2.404474, 2.471417, 3.466901], [2.467175, 4.872342, 3.467223], [7.381427, -2.442662, 3.690084], [7.376478, 0.080735, 3.467223], [7.43918, 2.481659, 3.466901], [2.713317, 5.721029, 12.381803], [7.130337, -0.767953, 12.381803], [6.713921, 2.756564, 12.292856], [8.611227, 1.246738, 12.567745], [3.129733, 2.196513, 12.292856], [6.924053, 0.996938, 10.672836], [1.437647, 1.981756, 10.652941], [8.406007, 2.97132, 10.652941], [2.919599, 3.956138, 10.672836], [7.381427, -2.442662, 10.627122], [8.611227, 1.246738, 8.932756], [3.190807, 2.225096, 8.954607], [2.714536, 5.662055, 8.923351], [7.129117, -0.708979, 8.923351], [6.652845, 2.72798, 8.954607], [2.938499, 3.942642, 7.200384], [4.921827, 2.476538, 7.267176], [6.905154, 1.010434, 7.200384], [1.475365, 2.007153, 7.197657], [8.368288, 2.945923, 7.197657], [7.096168, -0.763545, 5.537381], [6.595247, 2.760436, 5.536897], [8.611227, 1.246738, 5.323032], [3.248408, 2.192641, 5.536897], [2.747486, 5.716622, 5.537381], [2.529617, 0.133859, 14.493512], [7.314037, 4.819218, 14.493512], [4.902709, -0.235819, 14.468243], [7.381427, -2.442662, 14.284237], [4.940946, 5.188895, 14.468243], [3.655984, 1.227319, 16.285502], [6.150404, -1.259487, 16.211486], [3.69325, 6.212564, 16.211486], [6.187671, 3.725757, 16.285502], [3.692027, -1.212862, 16.28196], [4.921827, 2.476538, 0.044444], [4.911722, 4.939556, 0.068637], [2.431095, 0.017991, 0.078387], [7.412559, 4.935085, 0.078387], [4.931931, 0.01352, 0.068637], [6.133264, 3.693975, 1.799426], [3.692027, -1.212862, 1.746257], [3.710391, 1.259101, 1.799426], [6.165371, -1.230046, 1.813603], [3.678283, 6.183122, 1.813603], [7.31763, 4.93119, 3.467223], [4.926949, -0.040815, 3.466901], [4.921827, 2.476538, 3.678383], [4.916706, 4.993891, 3.466901], [2.526023, 0.021886, 3.467223], [5.201852, 0.684445, 12.292856], [4.641801, 4.268632, 12.292856], [1.677335, 0.268029, 12.381803], [3.692027, -1.212862, 12.567745], [8.166318, 4.685047, 12.381803], [4.427046, 5.960718, 10.652941], [6.401427, 4.478765, 10.672836], [3.442226, 0.474312, 10.672836], [5.416609, -1.007642, 10.652941], [4.921827, 2.476538, 10.673521], [3.692027, -1.212862, 8.932756], [8.107345, 4.68383, 8.923351], [5.173269, 0.74552, 8.954607], [4.670385, 4.207557, 8.954607], [1.73631, 0.269246, 8.923351], [5.391212, -0.969923, 7.197657], [7.381427, -2.442662, 7.248052], [4.452443, 5.923, 7.197657], [6.387931, 4.459865, 7.200384], [3.455722, 0.493211, 7.200384], [4.637929, 4.149957, 5.536897], [1.681742, 0.302198, 5.537381], [3.692027, -1.212862, 5.323032], [8.16191, 4.650878, 5.537381], [5.205724, 0.803119, 5.536897]]}, "relaxed_by_dft_angstrom": {"symbols": ["Ni", "Ni", "Ni", "La", "Ni", "Ni", "Ni", "Ni", "Ni", "Ni", "Ni", "Ni", "Ni", "Ni", "Ni", "Ni", "Ni", "Ni", "Ni", "Ni", "Ni", "Ni", "Ni", "Ni", "Ni", "Ni", "Ni", "Ni", "Ni", "Ni", "Ni", "Ni", "Ni", "Ni", "Ni", "Ni", "Ni", "Ni", "Ni", "Ni", "Ni", "Ni", "Ni", "Ni", "Ni", "Ni", "Ni", "Ni", "Ni", "Ni", "Ni", "Ni", "Ni", "Ni", "Ni", "Ni", "Ni", "Ni", "Ni", "Ni", "Ni", "Ni", "Ni", "Ni", "Ni", "Ni", "Ni", "Ni", "Ni", "Ni", "Ni", "Ni", "Ni", "Ni", "Ni", "Ni", "Ni", "Ni", "Ni", "Ni", "Ni", "Ni", "Ni", "Ni", "Ni", "Ni", "Ni", "Ni", "Ni", "Ni", "Ni", "Ni", "Ni", "Ni", "Ni", "Ni", "Ni", "Ni", "Ni", "Ni"], "cell": [[7.378801, -2.4596, 0.0], [2.4596, 7.378801, 0.0], [0.0, 0.0, 17.910358]], "positions": [[7.620339, 2.465034, 14.469723], [2.223315, 2.488042, 14.469723], [2.568164, 4.873449, 14.504119], [4.921827, 2.476538, 14.192794], [7.27549, 0.079627, 14.504119], [8.654126, 3.708886, 16.211535], [3.670258, 3.741834, 16.289549], [6.173396, 1.211242, 16.289549], [1.189528, 1.24419, 16.211535], [8.611227, 1.246738, 16.273411], [7.381427, -2.442662, 0.063678], [7.383596, -0.0157, 0.079108], [7.382472, 2.485765, 0.068096], [2.461182, 2.467312, 0.068096], [2.460057, 4.968776, 0.079108], [1.216916, 1.231384, 1.813982], [8.611227, 1.246738, 1.74428], [8.626738, 3.721692, 1.813982], [3.703418, 3.687007, 1.801042], [6.140236, 1.266069, 1.801042], [2.405236, 2.470173, 3.467351], [2.465421, 4.871738, 3.467283], [7.381427, -2.442662, 3.691131], [7.378233, 0.081338, 3.467283], [7.438417, 2.482904, 3.467351], [2.735877, 5.718495, 12.390307], [7.107776, -0.765419, 12.390307], [6.708493, 2.74692, 12.273964], [8.611227, 1.246738, 12.577767], [3.13516, 2.206156, 12.273964], [6.923216, 0.990099, 10.671717], [1.432316, 1.984621, 10.65534], [8.411338, 2.968455, 10.65534], [2.920438, 3.962978, 10.671717], [7.381427, -2.442662, 10.635213], [8.611227, 1.246738, 8.934457], [3.187469, 2.226967, 8.950818], [2.714897, 5.663488, 8.924594], [7.128757, -0.710411, 8.924594], [6.656185, 2.72611, 8.950818], [2.937354, 3.945059, 7.19947], [4.921827, 2.476538, 7.268024], [6.906299, 1.008017, 7.19947], [1.474208, 2.00755, 7.197589], [8.369445, 2.945526, 7.197589], [7.094327, -0.763217, 5.536327], [6.595202, 2.760542, 5.538029], [8.611227, 1.246738, 5.322607], [3.248452, 2.192534, 5.538029], [2.749326, 5.716293, 5.536327], [2.524916, 0.122875, 14.504119], [7.318738, 4.830201, 14.504119], [4.910323, -0.221974, 14.469723], [7.381427, -2.442662, 14.276689], [4.933331, 5.17505, 14.469723], [3.656531, 1.224969, 16.289549], [6.154175, -1.255761, 16.211535], [3.689479, 6.208837, 16.211535], [6.187123, 3.728107, 16.289549], [3.692027, -1.212862, 16.273411], [4.921827, 2.476538, 0.046458], [4.9126, 4.937183, 0.068096], [2.429589, 0.014769, 0.079108], [7.414065, 4.938308, 0.079108], [4.931053, 0.015893, 0.068096], [6.132296, 3.694947, 1.801042], [3.692027, -1.212862, 1.74428], [3.711358, 1.258129, 1.801042], [6.166981, -1.228373, 1.813982], [3.676673, 6.181449, 1.813982], [7.317027, 4.932944, 3.467283], [4.928192, -0.040052, 3.467351], [4.921827, 2.476538, 3.680781], [4.915461, 4.993129, 3.467351], [2.526627, 0.020132, 3.467283], [5.192209, 0.689872, 12.273964], [4.651445, 4.263205, 12.273964], [1.67987, 0.290589, 12.390307], [3.692027, -1.212862, 12.577767], [8.163784, 4.662488, 12.390307], [4.42991, 5.966049, 10.65534], [6.408266, 4.477927, 10.671717], [3.435387, 0.475149, 10.671717], [5.413744, -1.012973, 10.65534], [4.921827, 2.476538, 10.652589], [3.692027, -1.212862, 8.934457], [8.108776, 4.683468, 8.924594], [5.171398, 0.74218, 8.950818], [4.672255, 4.210896, 8.950818], [1.734877, 0.269608, 8.924594], [5.390815, -0.97108, 7.197589], [7.381427, -2.442662, 7.245572], [4.452838, 5.924157, 7.197589], [6.390348, 4.46101, 7.19947], [3.453306, 0.492066, 7.19947], [4.637822, 4.149913, 5.538029], [1.682072, 0.304037, 5.536327], [3.692027, -1.212862, 5.322607], [8.161582, 4.649039, 5.536327], [5.205831, 0.803163, 5.538029]]}}, {"cell": "Σ5(100) twist boundary with one La", "site": "in place of one Ni, 0.3 Å from site 4, 12 neighbours at 2.66–2.74 Å and the next at 3.39", "energy_from_the_grain_eV": -1.721, "dft_version": "0.2.0", "k_mesh": [4, 4, 2], "energy_eV": -584937.9644958576, "stress_GPa": [[-1.7582, -0.0, -0.0], [-0.0, -1.7582, 0.0], [-0.0, 0.0, -3.2174]], "total_site_moment_bohr_magnetons": 77.69, "start_made_by": "relaxation in the learned potential PET-OMat", "start_angstrom": {"symbols": ["Ni", "Ni", "Ni", "Ni", "Ni", "Ni", "Ni", "Ni", "Ni", "Ni", "Ni", "Ni", "Ni", "Ni", "Ni", "Ni", "Ni", "Ni", "Ni", "Ni", "Ni", "Ni", "Ni", "Ni", "Ni", "Ni", "Ni", "Ni", "Ni", "Ni", "Ni", "Ni", "Ni", "Ni", "La", "Ni", "Ni", "Ni", "Ni", "Ni", "Ni", "Ni", "Ni", "Ni", "Ni", "Ni", "Ni", "Ni", "Ni", "Ni", "Ni", "Ni", "Ni", "Ni", "Ni", "Ni", "Ni", "Ni", "Ni", "Ni", "Ni", "Ni", "Ni", "Ni", "Ni", "Ni", "Ni", "Ni", "Ni", "Ni", "Ni", "Ni", "Ni", "Ni", "Ni", "Ni", "Ni", "Ni", "Ni", "Ni", "Ni", "Ni", "Ni", "Ni", "Ni", "Ni", "Ni", "Ni", "Ni", "Ni", "Ni", "Ni", "Ni", "Ni", "Ni", "Ni", "Ni", "Ni", "Ni", "Ni"], "cell": [[7.378801, -2.4596, 0.0], [2.4596, 7.378801, 0.0], [0.0, 0.0, 17.910358]], "positions": [[7.387029, 2.437851, 14.536604], [2.456624, 2.515226, 14.536604], [2.47938, 4.885, 14.468583], [4.921826, 2.476539, 14.304538], [7.364271, 0.068077, 14.468583], [8.611088, 3.698822, 16.198375], [3.704125, 3.695766, 16.194907], [6.139528, 1.257311, 16.194907], [1.232563, 1.254255, 16.198375], [8.611227, 1.246739, 16.235106], [7.381427, -2.442662, 0.005433], [7.367574, 0.009413, 0.017694], [7.372681, 2.482418, 0.020808], [2.470971, 2.470659, 0.020808], [2.47608, 4.943664, 0.017694], [1.211796, 1.235077, 1.754799], [8.611227, 1.246739, 1.697194], [8.631856, 3.718, 1.754799], [3.705068, 3.692486, 1.758287], [6.138585, 1.260591, 1.758287], [2.397704, 2.475551, 3.413301], [2.470881, 4.878307, 3.422654], [7.381427, -2.442662, 3.634798], [7.37277, 0.074771, 3.422654], [7.445949, 2.477526, 3.413301], [3.711079, 6.145135, 12.88538], [6.132574, -1.192058, 12.88538], [6.565124, 2.601891, 12.390823], [8.611227, 1.246739, 12.628642], [3.27853, 2.351186, 12.390823], [6.813021, 0.854761, 10.744981], [1.558495, 2.227271, 10.664791], [8.285158, 2.725806, 10.664791], [3.030631, 4.098316, 10.744981], [7.381427, -2.442662, 10.897934], [8.611227, 1.246739, 8.863843], [3.199209, 2.26705, 8.90905], [2.740627, 5.610417, 8.87005], [7.103025, -0.657339, 8.87005], [6.644443, 2.686027, 8.90905], [2.945965, 3.92887, 7.133799], [4.921826, 2.476539, 7.208644], [6.897687, 1.024207, 7.133799], [1.47195, 2.00724, 7.149161], [8.371703, 2.945837, 7.149161], [7.102357, -0.772187, 5.495946], [6.599473, 2.762669, 5.478219], [8.611227, 1.246739, 5.272738], [3.244181, 2.190408, 5.478219], [2.741296, 5.725264, 5.495946], [2.513365, 0.034093, 14.468583], [7.330287, 4.918984, 14.468583], [4.88314, 0.011336, 14.536604], [7.381427, -2.442662, 14.505465], [4.960514, 4.941741, 14.536604], [3.7026, 1.258837, 16.194907], [6.144109, -1.212724, 16.198375], [3.699544, 6.165801, 16.198375], [6.141054, 3.69424, 16.194907], [3.692026, -1.212862, 16.235106], [4.921826, 2.476539, 0.0241], [4.915946, 4.927394, 0.020808], [2.454699, 0.030792, 0.017694], [7.388953, 4.922285, 0.017694], [4.927705, 0.025684, 0.020808], [6.137774, 3.693297, 1.758287], [3.692026, -1.212862, 1.697194], [3.705879, 1.25978, 1.758287], [6.163287, -1.233492, 1.754799], [3.680365, 6.186569, 1.754799], [7.323594, 4.927483, 3.422654], [4.922814, -0.047584, 3.413301], [4.921826, 2.476539, 3.626605], [4.920839, 5.000661, 3.413301], [2.520058, 0.025594, 3.422654], [5.047179, 0.833242, 12.390823], [4.796474, 4.119835, 12.390823], [1.253228, 1.265792, 12.88538], [3.692026, -1.212862, 12.628642], [8.590423, 3.687285, 12.88538], [4.67256, 5.83987, 10.664791], [6.543603, 4.367733, 10.744981], [3.300048, 0.585344, 10.744981], [5.171094, -0.886793, 10.664791], [4.921826, 2.476539, 10.612269], [3.692026, -1.212862, 8.863843], [8.055705, 4.657738, 8.87005], [5.131315, 0.753922, 8.90905], [4.712337, 4.199155, 8.90905], [1.787948, 0.295339, 8.87005], [5.391124, -0.973338, 7.149161], [7.381427, -2.442662, 7.250046], [4.452529, 5.926415, 7.149161], [6.374158, 4.452399, 7.133799], [3.469494, 0.500678, 7.133799], [4.635696, 4.154184, 5.478219], [1.6731, 0.296009, 5.495946], [3.692026, -1.212862, 5.272738], [8.170552, 4.657068, 5.495946], [5.207957, 0.798893, 5.478219]]}, "relaxed_by_dft_angstrom": {"symbols": ["Ni", "Ni", "Ni", "Ni", "Ni", "Ni", "Ni", "Ni", "Ni", "Ni", "Ni", "Ni", "Ni", "Ni", "Ni", "Ni", "Ni", "Ni", "Ni", "Ni", "Ni", "Ni", "Ni", "Ni", "Ni", "Ni", "Ni", "Ni", "Ni", "Ni", "Ni", "Ni", "Ni", "Ni", "La", "Ni", "Ni", "Ni", "Ni", "Ni", "Ni", "Ni", "Ni", "Ni", "Ni", "Ni", "Ni", "Ni", "Ni", "Ni", "Ni", "Ni", "Ni", "Ni", "Ni", "Ni", "Ni", "Ni", "Ni", "Ni", "Ni", "Ni", "Ni", "Ni", "Ni", "Ni", "Ni", "Ni", "Ni", "Ni", "Ni", "Ni", "Ni", "Ni", "Ni", "Ni", "Ni", "Ni", "Ni", "Ni", "Ni", "Ni", "Ni", "Ni", "Ni", "Ni", "Ni", "Ni", "Ni", "Ni", "Ni", "Ni", "Ni", "Ni", "Ni", "Ni", "Ni", "Ni", "Ni", "Ni"], "cell": [[7.378801, -2.4596, 0.0], [2.4596, 7.378801, 0.0], [0.0, 0.0, 17.910358]], "positions": [[7.387155, 2.436551, 14.533486], [2.456498, 2.516527, 14.533486], [2.480717, 4.886447, 14.48557], [4.921826, 2.476539, 14.296124], [7.362936, 0.06663, 14.48557], [8.609125, 3.696229, 16.208961], [3.707361, 3.694539, 16.193807], [6.136291, 1.258538, 16.193807], [1.234527, 1.256848, 16.208961], [8.611227, 1.246739, 16.240728], [7.381427, -2.442662, 0.010006], [7.36598, 0.010124, 0.021574], [7.370002, 2.480902, 0.027124], [2.473651, 2.472175, 0.027124], [2.477672, 4.942954, 0.021574], [1.211365, 1.234713, 1.757998], [8.611227, 1.246739, 1.699375], [8.632287, 3.718364, 1.757998], [3.706254, 3.693424, 1.760741], [6.137398, 1.259653, 1.760741], [2.39611, 2.476393, 3.413434], [2.472245, 4.876322, 3.424532], [7.381427, -2.442662, 3.635363], [7.371408, 0.076755, 3.424532], [7.447542, 2.476685, 3.413434], [3.727325, 6.166087, 12.910554], [6.116328, -1.21301, 12.910554], [6.569716, 2.634435, 12.372114], [8.611227, 1.246739, 12.613641], [3.273936, 2.318642, 12.372114], [6.827404, 0.895169, 10.70718], [1.554691, 2.195083, 10.663146], [8.288962, 2.757994, 10.663146], [3.016248, 4.057908, 10.70718], [7.381427, -2.442662, 10.919651], [8.611227, 1.246739, 8.87483], [3.197563, 2.259417, 8.900961], [2.73465, 5.611119, 8.863568], [7.109003, -0.658041, 8.863568], [6.64609, 2.69366, 8.900961], [2.943904, 3.92635, 7.13091], [4.921826, 2.476539, 7.20268], [6.899749, 1.026727, 7.13091], [1.471121, 2.005464, 7.150343], [8.372531, 2.947613, 7.150343], [7.106127, -0.772812, 5.496041], [6.59999, 2.766983, 5.476586], [8.611227, 1.246739, 5.276297], [3.243662, 2.186094, 5.476586], [2.737526, 5.725889, 5.496041], [2.511918, 0.035429, 14.48557], [7.331735, 4.917648, 14.48557], [4.881838, 0.01121, 14.533486], [7.381427, -2.442662, 14.526067], [4.961814, 4.941867, 14.533486], [3.703826, 1.262074, 16.193807], [6.141517, -1.21076, 16.208961], [3.702136, 6.163838, 16.208961], [6.139826, 3.691004, 16.193807], [3.692026, -1.212862, 16.240728], [4.921826, 2.476539, 0.029019], [4.917463, 4.924714, 0.027124], [2.455411, 0.032385, 0.021574], [7.388241, 4.920693, 0.021574], [4.92619, 0.028363, 0.027124], [6.138712, 3.692111, 1.760741], [3.692026, -1.212862, 1.699375], [3.704941, 1.260966, 1.760741], [6.163652, -1.233922, 1.757998], [3.680001, 6.187, 1.757998], [7.32161, 4.92612, 3.424532], [4.921972, -0.049177, 3.413434], [4.921826, 2.476539, 3.622712], [4.92168, 5.002255, 3.413434], [2.522043, 0.026957, 3.424532], [5.079723, 0.828648, 12.372114], [4.76393, 4.124429, 12.372114], [1.232278, 1.282037, 12.910554], [3.692026, -1.212862, 12.613641], [8.611375, 3.67104, 12.910554], [4.64037, 5.843674, 10.663146], [6.503196, 4.382116, 10.70718], [3.340456, 0.570961, 10.70718], [5.203282, -0.890597, 10.663146], [4.921826, 2.476539, 10.60946], [3.692026, -1.212862, 8.87483], [8.056406, 4.663715, 8.863568], [5.138948, 0.752275, 8.900961], [4.704705, 4.200802, 8.900961], [1.787246, 0.289362, 8.863568], [5.392901, -0.974166, 7.150343], [7.381427, -2.442662, 7.242369], [4.450752, 5.927243, 7.150343], [6.371638, 4.454461, 7.13091], [3.472014, 0.498616, 7.13091], [4.631382, 4.154703, 5.476586], [1.672476, 0.292238, 5.496041], [3.692026, -1.212862, 5.276297], [8.171177, 4.660839, 5.496041], [5.212271, 0.798374, 5.476586]]}}], "run_times": ["r²SCAN equation of state in the DFT code (1 atoms): 30 s on 16 vCPUs (AMD EPYC).", "vibrations with the learned potential PET-OMat (108 atoms): 71 s on 16 vCPUs (AMD EPYC).", "search for sites, and vibrations, with the learned potential PET-OMat, 4 runs (88 to 108 atoms): 119 to 329 s each on 16 vCPUs (AMD EPYC).", "r²SCAN relaxation, 5 runs (100 to 108 atoms): 260 to 707 s each on 16 vCPUs (AMD EPYC).", "search for the boundary's structure with the learned potential PET-OMat, 3 runs (88 to 100 atoms): 43 to 80 s each on 16 vCPUs (AMD EPYC, Intel Xeon).", "r²SCAN relaxation, 7 runs (88 to 100 atoms): 182 to 1,375 s each on 60 vCPUs (AMD EPYC)."]}